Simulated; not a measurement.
{"material": "Li in W at 700 K", "family": "solutes at the grain boundaries of liners, plugs and other chip metals", "design": {"metal": "W", "solute": "Li", "kelvin": 700}, "subject": "A solute's segregation to high-angle grain boundaries of a metal", "method": "The DFT code: r²SCAN with PAW at 420 eV and Gaussian smearing of 0.2 eV, extrapolated to none, with spin where the host is Co, and a starting spin on solutes that may keep one. One solute lies in a crystal of 96 to 128 atoms, or at one of three high-angle boundaries in a periodic bicrystal of 80 to 112. The learned potential PET-OMat (or PET-MAD, for Ti, and for O and F in Co, Mo and W) picks up to four sites at each, and DFT relaxes them. The boundaries' widths, the harmonic vibrations and the thermal expansion come from such a potential. White and Coghlan's isotherm combines the sites. Each energy is corrected, from DFT's stress, for the strain that the cell would release if the grain could swell or the boundary widen. The boundary's stiffness is the potential's.", "check_against_measurements": {"summary": "No usable free energy of one solute was found measured in any of these metals, so the checks are on others. On fourteen pairs in Cu, Ni, Al, Pt and Nb, the change between two solutes was 0.28 eV off, against 0.46 for predicting no change, and on ten in Fe it was 0.55 against 0.35, mostly since P and S were 1.1 and 0.7 eV too strong, with nearly every large change in the right direction. The measured values were about 0.6 of ours, so the error grows with the strength. Four pairs in hcp metals were checked, which is too few for a verdict. Ca and Y in Mg (−0.37 and −0.25 eV) were near the −0.32 and −0.27 that we derived from single boundaries' profiles (Mouhib 2024, whose own value from the peak is about −0.16, and Robson 2016). Co and Cr in Zr were too strong by 1.2 and 0.5 eV, against tracer diffusion's −0.07 and 0 (Corvalán Moya 2007), and the cause is unchecked. In an as-grown Ru film, which needn't be at equilibrium, one impurity that segregates in our calculation wasn't enriched at the boundaries (Wang and co-workers). Nothing checks the deepest site or the added volume, and the clean boundaries' energies, which the reports print, failed a check against hot metals, by threefold in W and Mo.", "properties": {"free energy of segregation to the boundaries": {"bar": "unchecked", "least_change_taken_as_resolved": "0.7 eV"}}, "failed": {"a clean boundary's energy": "an error in a change of 0.60 in the logarithm, against a bar of 0.30 and 0.50 for predicting no change"}}, "limits": "Three ordered boundaries stand for a polycrystal's. The sites fill independently, so solutes neither attract nor repel one another, beyond their own images 5 to 10 Å away. Whether the solute would dissolve or precipitate isn't tested. A site is set aside if the boundary rebuilds around it and stays so without the solute. In the small cell one grain can slide about 1 Å towards a solute. Such sites are kept, and their number is rough. A solute with no preference comes out near −0.05 eV, since the sites that are counted can make several monolayers. The boundaries in Ti, hcp Co and Au include twins or other boundaries of low energy, since some that are more general rebuild in the potential. r²SCAN in the DFT code gives hcp Co a fault of −75 mJ/m², against a measured 27 (Korner 1983), and magnetises Pd, which is held nonmagnetic here. The causes are unchecked. A solute with spin starts from one state in each cell, and no lower one is sought. In test cells of non-magnetic metals, of which only Cu's had a grain boundary, other starts lowered none by more than 0.13 eV, except Co in Au (0.7 eV). At the twist boundaries of Ti and hcp Co, the k-mesh lacks some of the cell's symmetry along its long axis, which the DFT code may warn of. The effect wasn't measured.", "values": [{"property": "volume that one dissolved atom adds", "value": -2.946, "unit": "Å³"}, {"property": "free energy of segregation to the boundaries", "value": -0.75, "unit": "eV"}, {"property": "segregation energy at the deepest site that was calculated", "value": -1.139, "unit": "eV"}], "free_energy_of_segregation_eV_by_kelvin": {"400": -0.794, "500": -0.785, "600": -0.769, "700": -0.75, "800": -0.731, "900": -0.713}, "report": "W is bcc here, with a = 3.169 Å and a bulk modulus of 320 GPa.\nIn the grain, Li (in place of one W, 14 neighbours at 2.75–3.13 Å and the next at 4.48) changes the volume by -2.95 Å³, or -19% of one W atom's. The learned potential PET-OMat relaxed that cell, and r²SCAN relaxed it further.\nThe energy to move one Li from the grain to each site, without vibrations, so that a negative one attracts it. The learned potential PET-OMat picked and first relaxed these sites, and r²SCAN in the DFT code relaxed them further wherever its forces asked for that. A site's number names a place in that clean boundary, and is the same for every solute in this metal. Its count can take in other sites that are nearly alike.\n  Σ3(111) tilt, clean 2.58 J/m² at 0 K:\n    -1.14 eV, counted as 5.7 sites/nm² (interstitial, 11 neighbours at 2.22–2.86 Å and the next at 3.93)\n  Σ5(310) tilt, clean 2.38 J/m² at 0 K:\n    -0.35 eV, counted as 12.6 sites/nm² (in place of one W, 0.1 Å from site 1, with like sites only 2.57 Å apart, 6 neighbours at 2.57–2.72 Å and the next at 3.00)\n    -0.35 eV, counted as 6.3 sites/nm² (interstitial, 9 neighbours at 2.28–3.02 Å and the next at 3.75)\n    -0.00 eV, counted as 12.6 sites/nm² (in place of one W, 0.1 Å from site 3, 13 neighbours at 2.69–3.18 Å and the next at 4.11)\n  Σ5(210) tilt, clean 2.93 J/m² at 0 K:\n    -1.10 eV, counted as 4.5 sites/nm² (interstitial, 10 neighbours at 2.39–3.07 Å and the next at 3.92)\n    -0.79 eV, counted as 4.5 sites/nm² (in place of one W, 0.1 Å from site 4, 12 neighbours at 2.58–3.27 Å and the next at 4.05)\n    -0.75 eV, counted as 4.5 sites/nm² (in place of one W, 0.0 Å from site 1, 12 neighbours at 2.58–3.27 Å and the next at 3.93)\n    Sites set aside, since the metal stayed rebuilt in the potential once the solute was gone: 2.\nTo the three boundaries together, at 700 K and a quarter of a monolayer, the free energy of segregation is -0.75 eV. It would be -0.85 without the vibrations and thermal expansion, which are the learned potential's, on the structures that it relaxed.", "cells": [{"cell": "clean grain", "k_mesh": [6, 6, 6], "energy_eV": -1330853.9643856292, "stress_GPa": [[0.0317, 0.0, -0.0], [0.0, 0.0317, 0.0], [-0.0, 0.0, 0.0317]], "total_site_moment_bohr_magnetons": 0.0, "start_made_by": "the ideal lattice", "start_angstrom": {"symbols": ["W", "W", "W", "W", "W", "W", "W", "W", "W", "W", "W", "W", "W", "W", "W", "W", "W", "W", "W", "W", "W", "W", "W", "W", "W", "W", "W", "W", "W", "W", "W", "W", "W", "W", "W", "W", "W", "W", "W", "W", "W", "W", "W", "W", "W", "W", "W", "W", "W", "W", "W", "W", "W", "W", "W", "W", "W", "W", "W", "W", "W", "W", "W", "W", "W", "W", "W", "W", "W", "W", "W", "W", "W", "W", "W", "W", "W", "W", "W", "W", "W", "W", "W", "W", "W", "W", "W", "W", "W", "W", "W", "W", "W", "W", "W", "W", "W", "W", "W", "W", "W", "W", "W", "W", "W", "W", "W", "W", "W", "W", "W", "W", "W", "W", "W", "W", "W", "W", "W", "W", "W", "W", "W", "W", "W", "W", "W", "W"], "cell": [[12.6752, 0.0, 0.0], [0.0, 12.6752, 0.0], [0.0, 0.0, 12.6752]], "positions": [[0.0, 0.0, 0.0], [1.5844, 1.5844, 1.5844], [0.0, 0.0, 3.1688], [1.5844, 1.5844, 4.7532], [0.0, 0.0, 6.3376], [1.5844, 1.5844, 7.922], [0.0, 0.0, 9.5064], [1.5844, 1.5844, 11.0908], [0.0, 3.1688, 0.0], [1.5844, 4.7532, 1.5844], [0.0, 3.1688, 3.1688], [1.5844, 4.7532, 4.7532], [0.0, 3.1688, 6.3376], [1.5844, 4.7532, 7.922], [0.0, 3.1688, 9.5064], [1.5844, 4.7532, 11.0908], [0.0, 6.3376, 0.0], [1.5844, 7.922, 1.5844], [0.0, 6.3376, 3.1688], [1.5844, 7.922, 4.7532], [0.0, 6.3376, 6.3376], [1.5844, 7.922, 7.922], [0.0, 6.3376, 9.5064], [1.5844, 7.922, 11.0908], [0.0, 9.5064, 0.0], [1.5844, 11.0908, 1.5844], [0.0, 9.5064, 3.1688], [1.5844, 11.0908, 4.7532], [0.0, 9.5064, 6.3376], [1.5844, 11.0908, 7.922], [0.0, 9.5064, 9.5064], [1.5844, 11.0908, 11.0908], [3.1688, 0.0, 0.0], [4.7532, 1.5844, 1.5844], [3.1688, 0.0, 3.1688], [4.7532, 1.5844, 4.7532], [3.1688, 0.0, 6.3376], [4.7532, 1.5844, 7.922], [3.1688, 0.0, 9.5064], [4.7532, 1.5844, 11.0908], [3.1688, 3.1688, 0.0], [4.7532, 4.7532, 1.5844], [3.1688, 3.1688, 3.1688], [4.7532, 4.7532, 4.7532], [3.1688, 3.1688, 6.3376], [4.7532, 4.7532, 7.922], [3.1688, 3.1688, 9.5064], [4.7532, 4.7532, 11.0908], [3.1688, 6.3376, 0.0], [4.7532, 7.922, 1.5844], [3.1688, 6.3376, 3.1688], [4.7532, 7.922, 4.7532], [3.1688, 6.3376, 6.3376], [4.7532, 7.922, 7.922], [3.1688, 6.3376, 9.5064], [4.7532, 7.922, 11.0908], [3.1688, 9.5064, 0.0], [4.7532, 11.0908, 1.5844], [3.1688, 9.5064, 3.1688], [4.7532, 11.0908, 4.7532], [3.1688, 9.5064, 6.3376], [4.7532, 11.0908, 7.922], [3.1688, 9.5064, 9.5064], [4.7532, 11.0908, 11.0908], [6.3376, 0.0, 0.0], [7.922, 1.5844, 1.5844], [6.3376, 0.0, 3.1688], [7.922, 1.5844, 4.7532], [6.3376, 0.0, 6.3376], [7.922, 1.5844, 7.922], [6.3376, 0.0, 9.5064], [7.922, 1.5844, 11.0908], [6.3376, 3.1688, 0.0], [7.922, 4.7532, 1.5844], [6.3376, 3.1688, 3.1688], [7.922, 4.7532, 4.7532], [6.3376, 3.1688, 6.3376], [7.922, 4.7532, 7.922], [6.3376, 3.1688, 9.5064], [7.922, 4.7532, 11.0908], [6.3376, 6.3376, 0.0], [7.922, 7.922, 1.5844], [6.3376, 6.3376, 3.1688], [7.922, 7.922, 4.7532], [6.3376, 6.3376, 6.3376], [7.922, 7.922, 7.922], [6.3376, 6.3376, 9.5064], [7.922, 7.922, 11.0908], [6.3376, 9.5064, 0.0], [7.922, 11.0908, 1.5844], [6.3376, 9.5064, 3.1688], [7.922, 11.0908, 4.7532], [6.3376, 9.5064, 6.3376], [7.922, 11.0908, 7.922], [6.3376, 9.5064, 9.5064], [7.922, 11.0908, 11.0908], [9.5064, 0.0, 0.0], [11.0908, 1.5844, 1.5844], [9.5064, 0.0, 3.1688], [11.0908, 1.5844, 4.7532], [9.5064, 0.0, 6.3376], [11.0908, 1.5844, 7.922], [9.5064, 0.0, 9.5064], [11.0908, 1.5844, 11.0908], [9.5064, 3.1688, 0.0], [11.0908, 4.7532, 1.5844], [9.5064, 3.1688, 3.1688], [11.0908, 4.7532, 4.7532], [9.5064, 3.1688, 6.3376], [11.0908, 4.7532, 7.922], [9.5064, 3.1688, 9.5064], [11.0908, 4.7532, 11.0908], [9.5064, 6.3376, 0.0], [11.0908, 7.922, 1.5844], [9.5064, 6.3376, 3.1688], [11.0908, 7.922, 4.7532], [9.5064, 6.3376, 6.3376], [11.0908, 7.922, 7.922], [9.5064, 6.3376, 9.5064], [11.0908, 7.922, 11.0908], [9.5064, 9.5064, 0.0], [11.0908, 11.0908, 1.5844], [9.5064, 9.5064, 3.1688], [11.0908, 11.0908, 4.7532], [9.5064, 9.5064, 6.3376], [11.0908, 11.0908, 7.922], [9.5064, 9.5064, 9.5064], [11.0908, 11.0908, 11.0908]]}, "relaxed_by_dft_angstrom": {"symbols": ["W", "W", "W", "W", "W", "W", "W", "W", "W", "W", "W", "W", "W", "W", "W", "W", "W", "W", "W", "W", "W", "W", "W", "W", "W", "W", "W", "W", "W", "W", "W", "W", "W", "W", "W", "W", "W", "W", "W", "W", "W", "W", "W", "W", "W", "W", "W", "W", "W", "W", "W", "W", "W", "W", "W", "W", "W", "W", "W", "W", "W", "W", "W", "W", "W", "W", "W", "W", "W", "W", "W", "W", "W", "W", "W", "W", "W", "W", "W", "W", "W", "W", "W", "W", "W", "W", "W", "W", "W", "W", "W", "W", "W", "W", "W", "W", "W", "W", "W", "W", "W", "W", "W", "W", "W", "W", "W", "W", "W", "W", "W", "W", "W", "W", "W", "W", "W", "W", "W", "W", "W", "W", "W", "W", "W", "W", "W", "W"], "cell": [[12.6752, 0.0, 0.0], [0.0, 12.6752, 0.0], [0.0, 0.0, 12.6752]], "positions": [[-0.0, -0.0, -0.0], [1.5844, 1.5844, 1.5844], [-0.0, -0.0, 3.1688], [1.5844, 1.5844, 4.7532], [-0.0, -0.0, 6.3376], [1.5844, 1.5844, 7.922], [-0.0, -0.0, 9.5064], [1.5844, 1.5844, 11.0908], [-0.0, 3.1688, -0.0], [1.5844, 4.7532, 1.5844], [-0.0, 3.1688, 3.1688], [1.5844, 4.7532, 4.7532], [-0.0, 3.1688, 6.3376], [1.5844, 4.7532, 7.922], [-0.0, 3.1688, 9.5064], [1.5844, 4.7532, 11.0908], [-0.0, 6.3376, -0.0], [1.5844, 7.922, 1.5844], [-0.0, 6.3376, 3.1688], [1.5844, 7.922, 4.7532], [-0.0, 6.3376, 6.3376], [1.5844, 7.922, 7.922], [-0.0, 6.3376, 9.5064], [1.5844, 7.922, 11.0908], [-0.0, 9.5064, -0.0], [1.5844, 11.0908, 1.5844], [-0.0, 9.5064, 3.1688], [1.5844, 11.0908, 4.7532], [-0.0, 9.5064, 6.3376], [1.5844, 11.0908, 7.922], [-0.0, 9.5064, 9.5064], [1.5844, 11.0908, 11.0908], [3.1688, -0.0, -0.0], [4.7532, 1.5844, 1.5844], [3.1688, -0.0, 3.1688], [4.7532, 1.5844, 4.7532], [3.1688, -0.0, 6.3376], [4.7532, 1.5844, 7.922], [3.1688, -0.0, 9.5064], [4.7532, 1.5844, 11.0908], [3.1688, 3.1688, -0.0], [4.7532, 4.7532, 1.5844], [3.1688, 3.1688, 3.1688], [4.7532, 4.7532, 4.7532], [3.1688, 3.1688, 6.3376], [4.7532, 4.7532, 7.922], [3.1688, 3.1688, 9.5064], [4.7532, 4.7532, 11.0908], [3.1688, 6.3376, -0.0], [4.7532, 7.922, 1.5844], [3.1688, 6.3376, 3.1688], [4.7532, 7.922, 4.7532], [3.1688, 6.3376, 6.3376], [4.7532, 7.922, 7.922], [3.1688, 6.3376, 9.5064], [4.7532, 7.922, 11.0908], [3.1688, 9.5064, -0.0], [4.7532, 11.0908, 1.5844], [3.1688, 9.5064, 3.1688], [4.7532, 11.0908, 4.7532], [3.1688, 9.5064, 6.3376], [4.7532, 11.0908, 7.922], [3.1688, 9.5064, 9.5064], [4.7532, 11.0908, 11.0908], [6.3376, -0.0, -0.0], [7.922, 1.5844, 1.5844], [6.3376, -0.0, 3.1688], [7.922, 1.5844, 4.7532], [6.3376, -0.0, 6.3376], [7.922, 1.5844, 7.922], [6.3376, -0.0, 9.5064], [7.922, 1.5844, 11.0908], [6.3376, 3.1688, -0.0], [7.922, 4.7532, 1.5844], [6.3376, 3.1688, 3.1688], [7.922, 4.7532, 4.7532], [6.3376, 3.1688, 6.3376], [7.922, 4.7532, 7.922], [6.3376, 3.1688, 9.5064], [7.922, 4.7532, 11.0908], [6.3376, 6.3376, -0.0], [7.922, 7.922, 1.5844], [6.3376, 6.3376, 3.1688], [7.922, 7.922, 4.7532], [6.3376, 6.3376, 6.3376], [7.922, 7.922, 7.922], [6.3376, 6.3376, 9.5064], [7.922, 7.922, 11.0908], [6.3376, 9.5064, -0.0], [7.922, 11.0908, 1.5844], [6.3376, 9.5064, 3.1688], [7.922, 11.0908, 4.7532], [6.3376, 9.5064, 6.3376], [7.922, 11.0908, 7.922], [6.3376, 9.5064, 9.5064], [7.922, 11.0908, 11.0908], [9.5064, -0.0, -0.0], [11.0908, 1.5844, 1.5844], [9.5064, -0.0, 3.1688], [11.0908, 1.5844, 4.7532], [9.5064, -0.0, 6.3376], [11.0908, 1.5844, 7.922], [9.5064, -0.0, 9.5064], [11.0908, 1.5844, 11.0908], [9.5064, 3.1688, -0.0], [11.0908, 4.7532, 1.5844], [9.5064, 3.1688, 3.1688], [11.0908, 4.7532, 4.7532], [9.5064, 3.1688, 6.3376], [11.0908, 4.7532, 7.922], [9.5064, 3.1688, 9.5064], [11.0908, 4.7532, 11.0908], [9.5064, 6.3376, -0.0], [11.0908, 7.922, 1.5844], [9.5064, 6.3376, 3.1688], [11.0908, 7.922, 4.7532], [9.5064, 6.3376, 6.3376], [11.0908, 7.922, 7.922], [9.5064, 6.3376, 9.5064], [11.0908, 7.922, 11.0908], [9.5064, 9.5064, -0.0], [11.0908, 11.0908, 1.5844], [9.5064, 9.5064, 3.1688], [11.0908, 11.0908, 4.7532], [9.5064, 9.5064, 6.3376], [11.0908, 11.0908, 7.922], [9.5064, 9.5064, 9.5064], [11.0908, 11.0908, 11.0908]]}}, {"cell": "grain with one Li", "site": "in place of one W, 14 neighbours at 2.75–3.13 Å and the next at 4.48", "energy_from_the_grain_eV": 0.0, "k_mesh": [6, 6, 6], "energy_eV": -1320660.2727365773, "stress_GPa": [[0.4943, 0.0, -0.0], [0.0, 0.4943, -0.0], [-0.0, -0.0, 0.4943]], "total_site_moment_bohr_magnetons": 0.0, "start_made_by": "relaxation in the learned potential PET-OMat", "start_angstrom": {"symbols": ["Li", "W", "W", "W", "W", "W", "W", "W", "W", "W", "W", "W", "W", "W", "W", "W", "W", "W", "W", "W", "W", "W", "W", "W", "W", "W", "W", "W", "W", "W", "W", "W", "W", "W", "W", "W", "W", "W", "W", "W", "W", "W", "W", "W", "W", "W", "W", "W", "W", "W", "W", "W", "W", "W", "W", "W", "W", "W", "W", "W", "W", "W", "W", "W", "W", "W", "W", "W", "W", "W", "W", "W", "W", "W", "W", "W", "W", "W", "W", "W", "W", "W", "W", "W", "W", "W", "W", "W", "W", "W", "W", "W", "W", "W", "W", "W", "W", "W", "W", "W", "W", "W", "W", "W", "W", "W", "W", "W", "W", "W", "W", "W", "W", "W", "W", "W", "W", "W", "W", "W", "W", "W", "W", "W", "W", "W", "W", "W"], "cell": [[12.6752, 0.0, 0.0], [0.0, 12.6752, 0.0], [0.0, 0.0, 12.6752]], "positions": [[0.000457, 0.001355, 0.004553], [1.586942, 1.58784, 1.591037], [0.000457, 0.001355, 3.139491], [1.583543, 1.584441, 4.75972], [0.000457, 0.001355, 6.342153], [1.583543, 1.584441, 7.924586], [0.000457, 0.001355, 9.544814], [1.586942, 1.58784, 11.093269], [0.000457, 3.136294, 0.004553], [1.583543, 4.756523, 1.587639], [0.000457, 3.167234, 3.170432], [1.583426, 4.752426, 4.755623], [0.000457, 3.168309, 6.342153], [1.583426, 4.752426, 7.928683], [0.000457, 3.167234, 9.513874], [1.583543, 4.756523, 11.096667], [0.000457, 6.338955, 0.004553], [1.583543, 7.921388, 1.587639], [0.000457, 6.338955, 3.171506], [1.583426, 7.925485, 4.755623], [0.000457, 6.338955, 6.342153], [1.583426, 7.925485, 7.928683], [0.000457, 6.338955, 9.512799], [1.583543, 7.921388, 11.096667], [0.000457, 9.541617, 0.004553], [1.586942, 11.090071, 1.591037], [0.000457, 9.510677, 3.170432], [1.583543, 11.09347, 4.75972], [0.000457, 9.509602, 6.342153], [1.583543, 11.09347, 7.924586], [0.000457, 9.510677, 9.513874], [1.586942, 11.090071, 11.093269], [3.135396, 0.001355, 0.004553], [4.755625, 1.584441, 1.587639], [3.166336, 0.001355, 3.170432], [4.751528, 1.584324, 4.755623], [3.167411, 0.001355, 6.342153], [4.751528, 1.584324, 7.928683], [3.166336, 0.001355, 9.513874], [4.755625, 1.584441, 11.096667], [3.166336, 3.167234, 0.004553], [4.751528, 4.752426, 1.587521], [3.163166, 3.164064, 3.167262], [4.7528, 4.753698, 4.756896], [3.168312, 3.16921, 6.342153], [4.7528, 4.753698, 7.92741], [3.163166, 3.164064, 9.517044], [4.751528, 4.752426, 11.096785], [3.167411, 6.338955, 0.004553], [4.751528, 7.925485, 1.587521], [3.168312, 6.338955, 3.172407], [4.7528, 7.924213, 4.756896], [3.169716, 6.338955, 6.342153], [4.7528, 7.924213, 7.92741], [3.168312, 6.338955, 9.511898], [4.751528, 7.925485, 11.096785], [3.166336, 9.510677, 0.004553], [4.755625, 11.09347, 1.587639], [3.163166, 9.513847, 3.167262], [4.751528, 11.093587, 4.755623], [3.168312, 9.508701, 6.342153], [4.751528, 11.093587, 7.928683], [3.163166, 9.513847, 9.517044], [4.755625, 11.09347, 11.096667], [6.338057, 0.001355, 0.004553], [7.92049, 1.584441, 1.587639], [6.338057, 0.001355, 3.171506], [7.924587, 1.584324, 4.755623], [6.338057, 0.001355, 6.342153], [7.924587, 1.584324, 7.928683], [6.338057, 0.001355, 9.512799], [7.92049, 1.584441, 11.096667], [6.338057, 3.168309, 0.004553], [7.924587, 4.752426, 1.587521], [6.338057, 3.16921, 3.172407], [7.923314, 4.753698, 4.756896], [6.338057, 3.170614, 6.342153], [7.923314, 4.753698, 7.92741], [6.338057, 3.16921, 9.511898], [7.924587, 4.752426, 11.096785], [6.338057, 6.338955, 0.004553], [7.924587, 7.925485, 1.587521], [6.338057, 6.338955, 3.173811], [7.923314, 7.924213, 4.756896], [6.338057, 6.338955, 6.342153], [7.923314, 7.924213, 7.92741], [6.338057, 6.338955, 9.510495], [7.924587, 7.925485, 11.096785], [6.338057, 9.509602, 0.004553], [7.92049, 11.09347, 1.587639], [6.338057, 9.508701, 3.172407], [7.924587, 11.093587, 4.755623], [6.338057, 9.507297, 6.342153], [7.924587, 11.093587, 7.928683], [6.338057, 9.508701, 9.511898], [7.92049, 11.09347, 11.096667], [9.540719, 0.001355, 0.004553], [11.089173, 1.58784, 1.591037], [9.509779, 0.001355, 3.170432], [11.092571, 1.584441, 4.75972], [9.508704, 0.001355, 6.342153], [11.092571, 1.584441, 7.924586], [9.509779, 0.001355, 9.513874], [11.089173, 1.58784, 11.093269], [9.509779, 3.167234, 0.004553], [11.092571, 4.756523, 1.587639], [9.512948, 3.164064, 3.167262], [11.092689, 4.752426, 4.755623], [9.507803, 3.16921, 6.342153], [11.092689, 4.752426, 7.928683], [9.512948, 3.164064, 9.517044], [11.092571, 4.756523, 11.096667], [9.508704, 6.338955, 0.004553], [11.092571, 7.921388, 1.587639], [9.507803, 6.338955, 3.172407], [11.092689, 7.925485, 4.755623], [9.506399, 6.338955, 6.342153], [11.092689, 7.925485, 7.928683], [9.507803, 6.338955, 9.511898], [11.092571, 7.921388, 11.096667], [9.509779, 9.510677, 0.004553], [11.089173, 11.090071, 1.591037], [9.512948, 9.513847, 3.167262], [11.092571, 11.09347, 4.75972], [9.507803, 9.508701, 6.342153], [11.092571, 11.09347, 7.924586], [9.512948, 9.513847, 9.517044], [11.089173, 11.090071, 11.093269]]}, "relaxed_by_dft_angstrom": {"symbols": ["Li", "W", "W", "W", "W", "W", "W", "W", "W", "W", "W", "W", "W", "W", "W", "W", "W", "W", "W", "W", "W", "W", "W", "W", "W", "W", "W", "W", "W", "W", "W", "W", "W", "W", "W", "W", "W", "W", "W", "W", "W", "W", "W", "W", "W", "W", "W", "W", "W", "W", "W", "W", "W", "W", "W", "W", "W", "W", "W", "W", "W", "W", "W", "W", "W", "W", "W", "W", "W", "W", "W", "W", "W", "W", "W", "W", "W", "W", "W", "W", "W", "W", "W", "W", "W", "W", "W", "W", "W", "W", "W", "W", "W", "W", "W", "W", "W", "W", "W", "W", "W", "W", "W", "W", "W", "W", "W", "W", "W", "W", "W", "W", "W", "W", "W", "W", "W", "W", "W", "W", "W", "W", "W", "W", "W", "W", "W", "W"], "cell": [[12.6752, 0.0, 0.0], [0.0, 12.6752, 0.0], [0.0, 0.0, 12.6752]], "positions": [[0.000457, 0.001355, 0.004553], [1.590841, 1.591739, 1.594937], [0.000457, 0.001355, 3.136122], [1.583747, 1.584645, 4.761216], [0.000457, 0.001355, 6.342153], [1.583747, 1.584645, 7.92309], [0.000457, 0.001355, 9.548184], [1.590841, 1.591739, 11.089369], [0.000457, 3.132924, 0.004553], [1.583747, 4.758019, 1.587843], [0.000457, 3.168765, 3.171962], [1.583487, 4.753089, 4.756286], [0.000457, 3.168976, 6.342153], [1.583487, 4.753089, 7.92802], [0.000457, 3.168765, 9.512344], [1.583747, 4.758019, 11.096463], [0.000457, 6.338955, 0.004553], [1.583747, 7.919892, 1.587843], [0.000457, 6.338955, 3.172174], [1.583487, 7.924822, 4.756286], [0.000457, 6.338955, 6.342153], [1.583487, 7.924822, 7.92802], [0.000457, 6.338955, 9.512132], [1.583747, 7.919892, 11.096463], [0.000457, 9.544987, 0.004553], [1.590841, 11.086172, 1.594937], [0.000457, 9.509146, 3.171962], [1.583747, 11.093265, 4.761216], [0.000457, 9.508935, 6.342153], [1.583747, 11.093265, 7.92309], [0.000457, 9.509146, 9.512344], [1.590841, 11.086172, 11.089369], [3.132026, 0.001355, 0.004553], [4.757121, 1.584645, 1.587843], [3.167866, 0.001355, 3.171962], [4.752191, 1.584385, 4.756286], [3.168078, 0.001355, 6.342153], [4.752191, 1.584385, 7.92802], [3.167866, 0.001355, 9.512344], [4.757121, 1.584645, 11.096463], [3.167866, 3.168765, 0.004553], [4.752191, 4.753089, 1.587582], [3.164736, 3.165635, 3.168832], [4.752734, 4.753632, 4.75683], [3.168201, 3.169099, 6.342153], [4.752734, 4.753632, 7.927476], [3.164736, 3.165635, 9.515474], [4.752191, 4.753089, 11.096723], [3.168078, 6.338955, 0.004553], [4.752191, 7.924822, 1.587582], [3.168201, 6.338955, 3.172296], [4.752734, 7.924279, 4.75683], [3.170828, 6.338955, 6.342153], [4.752734, 7.924279, 7.927476], [3.168201, 6.338955, 9.51201], [4.752191, 7.924822, 11.096723], [3.167866, 9.509146, 0.004553], [4.757121, 11.093265, 1.587843], [3.164736, 9.512276, 3.168832], [4.752191, 11.093526, 4.756286], [3.168201, 9.508812, 6.342153], [4.752191, 11.093526, 7.92802], [3.164736, 9.512276, 9.515474], [4.757121, 11.093265, 11.096463], [6.338057, 0.001355, 0.004553], [7.918994, 1.584645, 1.587843], [6.338057, 0.001355, 3.172174], [7.923924, 1.584385, 4.756286], [6.338057, 0.001355, 6.342153], [7.923924, 1.584385, 7.92802], [6.338057, 0.001355, 9.512132], [7.918994, 1.584645, 11.096463], [6.338057, 3.168976, 0.004553], [7.923924, 4.753089, 1.587582], [6.338057, 3.169099, 3.172296], [7.92338, 4.753632, 4.75683], [6.338057, 3.171726, 6.342153], [7.92338, 4.753632, 7.927476], [6.338057, 3.169099, 9.51201], [7.923924, 4.753089, 11.096723], [6.338057, 6.338955, 0.004553], [7.923924, 7.924822, 1.587582], [6.338057, 6.338955, 3.174923], [7.92338, 7.924279, 4.75683], [6.338057, 6.338955, 6.342153], [7.92338, 7.924279, 7.927476], [6.338057, 6.338955, 9.509382], [7.923924, 7.924822, 11.096723], [6.338057, 9.508935, 0.004553], [7.918994, 11.093265, 1.587843], [6.338057, 9.508812, 3.172296], [7.923924, 11.093526, 4.756286], [6.338057, 9.506185, 6.342153], [7.923924, 11.093526, 7.92802], [6.338057, 9.508812, 9.51201], [7.918994, 11.093265, 11.096463], [9.544088, 0.001355, 0.004553], [11.085273, 1.591739, 1.594937], [9.508248, 0.001355, 3.171962], [11.092367, 1.584645, 4.761216], [9.508037, 0.001355, 6.342153], [11.092367, 1.584645, 7.92309], [9.508248, 0.001355, 9.512344], [11.085273, 1.591739, 11.089369], [9.508248, 3.168765, 0.004553], [11.092367, 4.758019, 1.587843], [9.511378, 3.165635, 3.168832], [11.092628, 4.753089, 4.756286], [9.507914, 3.169099, 6.342153], [11.092628, 4.753089, 7.92802], [9.511378, 3.165635, 9.515474], [11.092367, 4.758019, 11.096463], [9.508037, 6.338955, 0.004553], [11.092367, 7.919892, 1.587843], [9.507914, 6.338955, 3.172296], [11.092628, 7.924822, 4.756286], [9.505287, 6.338955, 6.342153], [11.092628, 7.924822, 7.92802], [9.507914, 6.338955, 9.51201], [11.092367, 7.919892, 11.096463], [9.508248, 9.509146, 0.004553], [11.085273, 11.086172, 1.594937], [9.511378, 9.512276, 3.168832], [11.092367, 11.093265, 4.761216], [9.507914, 9.508812, 6.342153], [11.092367, 11.093265, 7.92309], [9.511378, 9.512276, 9.515474], [11.085273, 11.086172, 11.089369]]}}, {"cell": "clean Σ3(111) tilt boundary", "k_mesh": [5, 5, 2], "energy_eV": -998118.0298213629, "stress_GPa": [[3.2011, 0.0045, -0.0], [0.0045, 3.2063, 0.0], [-0.0, 0.0, 0.6049]], "total_site_moment_bohr_magnetons": 0.0, "start_made_by": "relaxation in the learned potential PET-OMat", "start_angstrom": {"symbols": ["W", "W", "W", "W", "W", "W", "W", "W", "W", "W", "W", "W", "W", "W", "W", "W", "W", "W", "W", "W", "W", "W", "W", "W", "W", "W", "W", "W", "W", "W", "W", "W", "W", "W", "W", "W", "W", "W", "W", "W", "W", "W", "W", "W", "W", "W", "W", "W", "W", "W", "W", "W", "W", "W", "W", "W", "W", "W", "W", "W", "W", "W", "W", "W", "W", "W", "W", "W", "W", "W", "W", "W", "W", "W", "W", "W", "W", "W", "W", "W", "W", "W", "W", "W", "W", "W", "W", "W", "W", "W", "W", "W", "W", "W", "W", "W"], "cell": [[8.96272, -0.0, -0.0], [4.48136, 7.761943, -0.0], [-2.24068, 1.293657, 22.683283]], "positions": [[3.373783, 1.951391, 17.48035], [5.614534, 3.245007, 18.725477], [7.855053, 4.538757, 19.48855], [3.374066, 1.951228, 20.377689], [5.614447, 3.245057, 21.345914], [7.854928, 4.538829, 22.229298], [1.132801, 0.657908, 0.478503], [3.373283, 1.95168, 1.361887], [5.613664, 3.245509, 2.330112], [1.132676, 0.65798, 3.219251], [3.373195, 1.95173, 3.982324], [5.613946, 3.245346, 5.227451], [5.614208, 3.245195, 16.236951], [3.373164, 4.539063, 15.473301], [3.37325, 1.951699, 14.583852], [5.613972, 3.245331, 13.614098], [3.37338, 4.538938, 12.741907], [3.373524, 1.95154, 11.819066], [5.614205, 3.245197, 10.888735], [1.132989, 0.657799, 9.965894], [3.373757, 1.951406, 9.093703], [5.614479, 3.245039, 8.123949], [1.133206, 0.657674, 7.2345], [3.373521, 1.951542, 6.47085], [5.614463, 5.832362, 17.48035], [7.855214, 7.125979, 18.725477], [10.095733, 8.419729, 19.48855], [5.614745, 5.832199, 20.377689], [7.855127, 7.126029, 21.345914], [10.095608, 8.419801, 22.229298], [3.373481, 4.538879, 0.478503], [5.613963, 5.832651, 1.361887], [7.854344, 7.126481, 2.330112], [3.373356, 4.538952, 3.219251], [5.613875, 5.832702, 3.982324], [7.854626, 7.126318, 5.227451], [7.854888, 7.126167, 16.236951], [5.613844, 8.420034, 15.473301], [5.61393, 5.83267, 14.583852], [7.854652, 7.126303, 13.614098], [5.61406, 8.419909, 12.741907], [5.614204, 5.832512, 11.819066], [7.854885, 7.126169, 10.888735], [3.373669, 4.538771, 9.965894], [5.614437, 5.832377, 9.093703], [7.855159, 7.12601, 8.123949], [3.373886, 4.538646, 7.2345], [5.614201, 5.832514, 6.47085], [-1.107577, 1.951391, 17.48035], [1.133174, 3.245007, 18.725477], [3.373693, 4.538757, 19.48855], [-1.107294, 1.951228, 20.377689], [1.133087, 3.245057, 21.345914], [3.373568, 4.538829, 22.229298], [5.614161, 0.657908, 0.478503], [7.854642, 1.95168, 1.361887], [10.095024, 3.245509, 2.330112], [5.614036, 0.65798, 3.219251], [7.854555, 1.95173, 3.982324], [10.095306, 3.245346, 5.227451], [1.132848, 3.245195, 16.236951], [7.854524, 4.539063, 15.473301], [7.85461, 1.951699, 14.583852], [1.132612, 3.245331, 13.614098], [7.85474, 4.538938, 12.741907], [7.854884, 1.95154, 11.819066], [1.132845, 3.245197, 10.888735], [5.614349, 0.657799, 9.965894], [7.855117, 1.951406, 9.093703], [1.133119, 3.245039, 8.123949], [5.614566, 0.657674, 7.2345], [7.854881, 1.951542, 6.47085], [1.133103, 5.832362, 17.48035], [3.373854, 7.125979, 18.725477], [5.614373, 8.419729, 19.48855], [1.133386, 5.832199, 20.377689], [3.373767, 7.126029, 21.345914], [5.614248, 8.419801, 22.229298], [7.854841, 4.538879, 0.478503], [10.095322, 5.832651, 1.361887], [12.335704, 7.126481, 2.330112], [7.854716, 4.538952, 3.219251], [10.095235, 5.832702, 3.982324], [12.335986, 7.126318, 5.227451], [3.373528, 7.126167, 16.236951], [10.095204, 8.420034, 15.473301], [10.09529, 5.83267, 14.583852], [3.373292, 7.126303, 13.614098], [10.09542, 8.419909, 12.741907], [10.095564, 5.832512, 11.819066], [3.373525, 7.126169, 10.888735], [7.855029, 4.538771, 9.965894], [10.095797, 5.832377, 9.093703], [3.373799, 7.12601, 8.123949], [7.855245, 4.538646, 7.2345], [10.095561, 5.832514, 6.47085]]}, "relaxed_by_dft_angstrom": {"symbols": ["W", "W", "W", "W", "W", "W", "W", "W", "W", "W", "W", "W", "W", "W", "W", "W", "W", "W", "W", "W", "W", "W", "W", "W", "W", "W", "W", "W", "W", "W", "W", "W", "W", "W", "W", "W", "W", "W", "W", "W", "W", "W", "W", "W", "W", "W", "W", "W", "W", "W", "W", "W", "W", "W", "W", "W", "W", "W", "W", "W", "W", "W", "W", "W", "W", "W", "W", "W", "W", "W", "W", "W", "W", "W", "W", "W", "W", "W", "W", "W", "W", "W", "W", "W", "W", "W", "W", "W", "W", "W", "W", "W", "W", "W", "W", "W"], "cell": [[8.96272, 0.0, 0.0], [4.48136, 7.761943, 0.0], [-2.24068, 1.293657, 22.683283]], "positions": [[3.37345, 1.951583, 17.48807], [5.614173, 3.245215, 18.728719], [7.8549, 4.538845, 19.471028], [3.373553, 1.951524, 20.388191], [5.614162, 3.245222, 21.335154], [7.854886, 4.538853, 22.244527], [1.132843, 0.657884, 0.463274], [3.373567, 1.951516, 1.372647], [5.614177, 3.245213, 2.31961], [1.132829, 0.657892, 3.236773], [3.373556, 1.951522, 3.979082], [5.61428, 3.245154, 5.219731], [5.614155, 3.245226, 16.237531], [3.373458, 4.538893, 15.479676], [3.373469, 1.951572, 14.577424], [5.614112, 3.245251, 13.626086], [3.373487, 4.538876, 12.730171], [3.373558, 1.951521, 11.828872], [5.614171, 3.245217, 10.878929], [1.132883, 0.657861, 9.97763], [3.373617, 1.951486, 9.081715], [5.614261, 3.245165, 8.130377], [1.132911, 0.657844, 7.228125], [3.373575, 1.951511, 6.47027], [5.61413, 5.832555, 17.48807], [7.854853, 7.126187, 18.728719], [10.09558, 8.419817, 19.471028], [5.614233, 5.832495, 20.388191], [7.854842, 7.126193, 21.335154], [10.095566, 8.419825, 22.244527], [3.373523, 4.538855, 0.463274], [5.614247, 5.832487, 1.372647], [7.854857, 7.126185, 2.31961], [3.373509, 4.538863, 3.236773], [5.614236, 5.832494, 3.979082], [7.85496, 7.126125, 5.219731], [7.854835, 7.126198, 16.237531], [5.614138, 8.419864, 15.479676], [5.614149, 5.832544, 14.577424], [7.854792, 7.126222, 13.626086], [5.614167, 8.419848, 12.730171], [5.614238, 5.832492, 11.828872], [7.854851, 7.126188, 10.878929], [3.373563, 4.538832, 9.97763], [5.614297, 5.832458, 9.081715], [7.854941, 7.126136, 8.130377], [3.373591, 4.538816, 7.228125], [5.614255, 5.832483, 6.47027], [-1.10791, 1.951583, 17.48807], [1.132813, 3.245215, 18.728719], [3.37354, 4.538845, 19.471028], [-1.107807, 1.951524, 20.388191], [1.132802, 3.245222, 21.335154], [3.373526, 4.538853, 22.244527], [5.614203, 0.657884, 0.463274], [7.854927, 1.951516, 1.372647], [10.095537, 3.245213, 2.31961], [5.614189, 0.657892, 3.236773], [7.854916, 1.951522, 3.979082], [10.09564, 3.245154, 5.219731], [1.132795, 3.245226, 16.237531], [7.854818, 4.538893, 15.479676], [7.854829, 1.951572, 14.577424], [1.132752, 3.245251, 13.626086], [7.854847, 4.538876, 12.730171], [7.854918, 1.951521, 11.828872], [1.132811, 3.245217, 10.878929], [5.614243, 0.657861, 9.97763], [7.854977, 1.951486, 9.081715], [1.132901, 3.245165, 8.130377], [5.614271, 0.657844, 7.228125], [7.854935, 1.951511, 6.47027], [1.13277, 5.832555, 17.48807], [3.373493, 7.126187, 18.728719], [5.61422, 8.419817, 19.471028], [1.132873, 5.832495, 20.388191], [3.373482, 7.126193, 21.335154], [5.614206, 8.419825, 22.244527], [7.854883, 4.538855, 0.463274], [10.095607, 5.832487, 1.372647], [12.336217, 7.126185, 2.31961], [7.854869, 4.538863, 3.236773], [10.095596, 5.832494, 3.979082], [12.33632, 7.126125, 5.219731], [3.373475, 7.126198, 16.237531], [10.095498, 8.419864, 15.479676], [10.095509, 5.832544, 14.577424], [3.373432, 7.126222, 13.626086], [10.095527, 8.419848, 12.730171], [10.095598, 5.832492, 11.828872], [3.373491, 7.126188, 10.878929], [7.854923, 4.538832, 9.97763], [10.095657, 5.832458, 9.081715], [3.373581, 7.126136, 8.130377], [7.854951, 4.538816, 7.228125], [10.095615, 5.832483, 6.47027]]}}, {"cell": "Σ3(111) tilt boundary with one Li", "site": "interstitial, 11 neighbours at 2.22–2.86 Å and the next at 3.93", "energy_from_the_grain_eV": -1.139, "k_mesh": [5, 5, 2], "energy_eV": -998322.7303352808, "stress_GPa": [[2.4596, 0.0037, -0.0015], [0.0037, 2.4638, 0.0008], [-0.0015, 0.0008, -1.4338]], "total_site_moment_bohr_magnetons": 0.0, "start_made_by": "relaxation in the learned potential PET-OMat", "start_angstrom": {"symbols": ["W", "W", "W", "W", "W", "W", "W", "W", "W", "W", "W", "W", "W", "W", "W", "W", "W", "W", "W", "W", "W", "W", "W", "W", "W", "W", "W", "W", "W", "W", "W", "W", "W", "W", "W", "W", "W", "W", "W", "W", "W", "W", "W", "W", "W", "W", "W", "W", "W", "W", "W", "W", "W", "W", "W", "W", "W", "W", "W", "W", "W", "W", "W", "W", "W", "W", "W", "W", "W", "W", "W", "W", "W", "W", "W", "W", "W", "W", "W", "W", "W", "W", "W", "W", "W", "W", "W", "W", "W", "W", "W", "W", "W", "W", "W", "W", "Li"], "cell": [[8.96272, 0.0, 0.0], [4.48136, 7.761943, 0.0], [-2.24068, 1.293657, 22.683283]], "positions": [[3.366435, 1.958226, 17.489656], [5.606716, 3.2522, 18.727165], [7.845534, 4.544936, 19.458443], [3.366838, 1.958788, 20.378145], [5.606501, 3.252325, 21.32491], [7.84451, 4.544132, 22.223392], [1.127345, 0.663738, 0.448565], [3.365927, 1.941611, 1.348548], [5.622357, 3.24317, 2.285636], [1.12495, 0.665121, 3.232152], [3.366641, 1.972575, 3.970981], [5.635036, 3.23585, 5.224205], [5.606962, 3.252059, 16.243783], [3.365964, 4.5459, 15.494556], [3.366038, 1.957224, 14.594931], [5.608255, 3.251313, 13.643581], [3.366308, 4.545701, 12.764682], [3.366399, 1.95597, 11.85363], [5.610638, 3.249936, 10.907385], [1.127925, 0.663403, 10.000559], [3.366305, 1.941714, 9.11482], [5.621803, 3.243491, 8.174457], [1.125251, 0.664946, 7.241276], [3.365794, 1.972661, 6.486916], [5.60719, 5.839329, 17.489656], [7.844704, 7.134726, 18.725649], [10.087942, 8.428902, 19.458443], [5.606906, 5.838699, 20.378145], [7.844751, 7.134699, 21.321481], [10.088127, 8.430191, 22.223392], [3.365872, 4.545952, 0.397207], [5.621326, 5.848076, 1.348548], [7.84755, 7.133084, 2.317535], [3.365476, 4.546181, 3.01566], [5.594867, 5.831976, 3.970981], [7.847753, 7.132966, 5.223537], [7.847207, 7.133282, 16.242723], [5.606444, 8.426987, 15.492678], [5.607859, 5.840173, 14.594931], [7.847412, 7.133163, 13.640395], [5.606747, 8.426812, 12.749383], [5.609127, 5.840488, 11.85363], [7.847794, 7.132942, 10.903314], [3.366191, 4.545768, 10.050491], [5.621424, 5.847696, 9.11482], [7.84771, 7.132991, 8.142736], [3.36567, 4.546069, 7.455248], [5.594369, 5.832666, 6.486916], [-1.114983, 1.958346, 17.489325], [1.125569, 3.24909, 18.725965], [3.367547, 4.544985, 19.458512], [-1.115793, 1.958815, 20.378106], [1.125116, 3.249625, 21.321366], [3.368843, 4.544236, 22.223363], [5.604824, 0.663845, 0.448499], [7.847192, 1.958662, 1.362101], [10.072299, 3.242993, 2.285361], [5.606893, 0.665219, 3.232275], [7.847483, 1.958493, 3.97901], [10.061136, 3.235296, 5.223913], [1.124245, 3.252386, 16.243301], [7.84677, 4.54593, 15.492551], [7.847527, 1.958467, 14.59297], [1.123877, 3.251353, 13.643321], [7.847547, 4.545352, 12.749362], [7.847796, 1.958313, 11.849253], [1.121965, 3.249887, 10.907144], [5.604858, 0.663455, 10.000855], [7.847582, 1.958435, 9.100911], [1.110044, 3.243145, 8.174336], [5.60643, 0.665089, 7.241451], [7.846826, 1.958873, 6.480531], [1.125477, 5.839446, 17.488032], [3.368836, 7.134543, 18.725965], [5.606559, 8.42692, 19.463371], [1.125409, 5.839484, 20.358294], [3.368147, 7.134668, 21.321366], [5.60679, 8.426787, 22.228966], [7.847352, 4.548017, 0.448499], [10.073253, 5.848073, 1.34871], [12.328841, 7.15144, 2.285361], [7.847197, 4.545538, 3.232275], [10.100563, 5.832307, 3.971141], [12.329926, 7.164955, 5.223913], [3.36532, 7.134042, 16.243301], [10.0877, 8.427336, 15.492551], [10.087001, 5.840136, 14.594568], [3.366031, 7.134877, 13.643321], [10.08859, 8.426952, 12.749362], [10.086381, 5.840493, 11.853621], [3.366344, 7.137266, 10.907144], [7.847707, 4.548182, 10.000855], [10.073919, 5.847688, 9.115014], [3.366223, 7.150961, 8.174336], [7.847076, 4.546003, 7.241451], [10.100038, 5.832609, 6.487228], [3.367034, 4.545281, 5.230462]]}, "relaxed_by_dft_angstrom": {"symbols": ["W", "W", "W", "W", "W", "W", "W", "W", "W", "W", "W", "W", "W", "W", "W", "W", "W", "W", "W", "W", "W", "W", "W", "W", "W", "W", "W", "W", "W", "W", "W", "W", "W", "W", "W", "W", "W", "W", "W", "W", "W", "W", "W", "W", "W", "W", "W", "W", "W", "W", "W", "W", "W", "W", "W", "W", "W", "W", "W", "W", "W", "W", "W", "W", "W", "W", "W", "W", "W", "W", "W", "W", "W", "W", "W", "W", "W", "W", "W", "W", "W", "W", "W", "W", "W", "W", "W", "W", "W", "W", "W", "W", "W", "W", "W", "W", "Li"], "cell": [[8.96272, 0.0, 0.0], [4.48136, 7.761943, 0.0], [-2.24068, 1.293657, 22.683283]], "positions": [[3.364579, 1.958052, 17.490076], [5.60613, 3.252539, 18.725502], [7.846368, 4.544919, 19.451954], [3.367293, 1.958688, 20.370868], [5.60685, 3.252123, 21.321611], [7.844587, 4.543937, 22.216525], [1.12762, 0.663579, 0.445218], [3.366238, 1.940395, 1.343871], [5.62241, 3.24314, 2.280958], [1.124477, 0.665394, 3.222824], [3.366143, 1.979775, 3.973606], [5.625845, 3.241157, 5.223726], [5.607908, 3.251513, 16.245327], [3.366505, 4.545587, 15.4969], [3.36531, 1.956541, 14.601686], [5.60779, 3.251581, 13.646511], [3.366346, 4.545679, 12.769243], [3.366198, 1.95636, 11.854862], [5.61107, 3.249687, 10.913307], [1.127736, 0.663512, 10.00505], [3.366019, 1.943023, 9.121194], [5.621279, 3.243793, 8.178077], [1.123161, 0.666154, 7.250162], [3.366237, 1.973363, 6.488006], [5.606413, 5.841022, 17.490076], [7.842088, 7.136237, 18.720554], [10.088375, 8.428189, 19.451954], [5.607219, 5.838354, 20.370868], [7.84683, 7.133499, 21.320454], [10.088335, 8.430222, 22.216525], [3.366251, 4.545734, 0.4051], [5.622534, 5.848415, 1.343871], [7.847609, 7.133049, 2.312799], [3.366219, 4.545752, 3.005294], [5.588382, 5.828807, 3.973606], [7.847424, 7.133156, 5.224905], [7.849238, 7.132109, 16.242756], [5.606642, 8.426872, 15.497593], [5.608087, 5.841145, 14.601686], [7.847434, 7.13315, 13.643757], [5.606923, 8.42671, 12.755581], [5.608688, 5.840467, 11.854862], [7.847367, 7.133189, 10.90885], [3.366181, 4.545774, 10.046538], [5.620149, 5.84729, 9.121194], [7.847481, 7.133123, 8.147575], [3.366222, 4.54575, 7.457134], [5.593982, 5.831931, 6.488006], [-1.1142, 1.957895, 17.489647], [1.126042, 3.246287, 18.720198], [3.367217, 4.545176, 19.452522], [-1.116251, 1.959079, 20.370773], [1.125442, 3.251343, 21.319939], [3.369205, 4.544028, 22.216591], [5.604775, 0.663624, 0.445151], [7.847547, 1.958456, 1.357288], [10.072678, 3.243212, 2.280753], [5.607892, 0.66541, 3.22286], [7.847681, 1.958379, 3.974678], [10.068955, 3.241221, 5.223612], [1.124024, 3.253768, 16.241633], [7.846753, 4.545622, 15.4961], [7.847879, 1.958264, 14.59638], [1.124081, 3.25176, 13.64473], [7.847039, 4.546031, 12.755304], [7.847227, 1.958641, 11.851617], [1.120924, 3.249729, 10.913344], [5.604458, 0.663599, 10.004491], [7.847663, 1.958389, 9.105193], [1.11103, 3.243724, 8.17808], [5.609197, 0.666178, 7.250632], [7.847401, 1.958541, 6.480907], [1.12534, 5.839524, 17.486229], [3.3715, 7.135535, 18.720198], [5.60655, 8.426925, 19.461431], [1.125229, 5.839588, 20.35293], [3.366822, 7.133526, 21.319939], [5.606791, 8.426786, 22.220099], [7.847519, 4.54817, 0.445151], [10.072682, 5.848403, 1.343508], [12.328841, 7.151002, 2.280753], [7.847531, 4.544577, 3.22286], [10.1067, 5.828763, 3.973506], [12.328704, 7.155222, 5.223612], [3.364012, 7.133542, 16.241633], [10.087958, 8.427504, 15.4961], [10.086486, 5.840433, 14.601259], [3.36578, 7.134497, 13.64473], [10.087747, 8.427052, 12.755304], [10.086112, 5.840649, 11.854274], [3.365961, 7.138246, 10.913344], [7.847382, 4.548457, 10.004491], [10.074869, 5.84714, 9.121127], [3.366214, 7.149817, 8.17808], [7.847518, 4.543063, 7.250632], [10.10112, 5.831984, 6.487881], [3.365961, 4.545901, 5.232665]]}}, {"cell": "clean Σ5(310) tilt boundary", "k_mesh": [4, 3, 2], "energy_eV": -1122879.6833611936, "stress_GPa": [[5.3505, -0.0, -0.0], [-0.0, 3.3657, -0.0], [-0.0, -0.0, 0.2856]], "total_site_moment_bohr_magnetons": 0.0, "start_made_by": "relaxation in the learned potential PET-OMat", "start_angstrom": {"symbols": ["W", "W", "W", "W", "W", "W", "W", "W", "W", "W", "W", "W", "W", "W", "W", "W", "W", "W", "W", "W", "W", "W", "W", "W", "W", "W", "W", "W", "W", "W", "W", "W", "W", "W", "W", "W", "W", "W", "W", "W", "W", "W", "W", "W", "W", "W", "W", "W", "W", "W", "W", "W", "W", "W", "W", "W", "W", "W", "W", "W", "W", "W", "W", "W", "W", "W", "W", "W", "W", "W", "W", "W", "W", "W", "W", "W", "W", "W", "W", "W", "W", "W", "W", "W", "W", "W", "W", "W", "W", "W", "W", "W", "W", "W", "W", "W", "W", "W", "W", "W", "W", "W", "W", "W", "W", "W", "W", "W"], "cell": [[9.5064, 0.0, 0.0], [0.0, 10.020625, -0.0], [0.0, 0.0, 18.675206]], "positions": [[2.373036, 4.049415, 14.532093], [3.667235, 2.016267, 15.774028], [3.725442, 5.015273, 16.673245], [2.123932, 3.023642, 17.701114], [0.545757, 0.999343, 0.038928], [3.714557, 4.023416, 1.012449], [2.123932, 1.999118, 2.02547], [2.141042, 5.017799, 3.053339], [3.667235, 3.006492, 3.952556], [1.078836, 2.016267, 13.290159], [2.605029, 0.00496, 12.390942], [2.622139, 3.023642, 11.363073], [1.031514, 0.999343, 10.350052], [8.953514, 9.033728, 9.376531], [2.622139, 1.999118, 8.363511], [1.020629, 0.007487, 7.335642], [1.078836, 3.006492, 6.436425], [2.373036, 0.973344, 5.19449], [3.957436, 9.059728, 14.532093], [5.251635, 7.02658, 15.774028], [5.309842, 0.00496, 16.673245], [3.708332, 8.033954, 17.701114], [2.130157, 6.009656, 0.038928], [5.298957, 9.033728, 1.012449], [3.708332, 7.00943, 2.02547], [3.725442, 0.007487, 3.053339], [5.251635, 8.016805, 3.952556], [2.663236, 7.02658, 13.290159], [4.189429, 5.015273, 12.390942], [4.206539, 8.033954, 11.363073], [2.615914, 6.009656, 10.350052], [1.031514, 4.023416, 9.376531], [4.206539, 7.00943, 8.363511], [2.605029, 5.017799, 7.335642], [2.663236, 8.016805, 6.436425], [3.957436, 5.983657, 5.19449], [5.541836, 4.049415, 14.532093], [6.836035, 2.016267, 15.774028], [6.894242, 5.015273, 16.673245], [5.292732, 3.023642, 17.701114], [3.714557, 0.999343, 0.038928], [6.883357, 4.023416, 1.012449], [5.292732, 1.999118, 2.02547], [5.309842, 5.017799, 3.053339], [6.836035, 3.006492, 3.952556], [4.247636, 2.016267, 13.290159], [5.773829, 0.00496, 12.390942], [5.790939, 3.023642, 11.363073], [4.200314, 0.999343, 10.350052], [2.615914, 9.033728, 9.376531], [5.790939, 1.999118, 8.363511], [4.189429, 0.007487, 7.335642], [4.247636, 3.006492, 6.436425], [5.541836, 0.973344, 5.19449], [7.126236, 9.059728, 14.532093], [8.420435, 7.02658, 15.774028], [8.478642, 0.00496, 16.673245], [6.877132, 8.033954, 17.701114], [5.298957, 6.009656, 0.038928], [8.467757, 9.033728, 1.012449], [6.877132, 7.00943, 2.02547], [6.894242, 0.007487, 3.053339], [8.420435, 8.016805, 3.952556], [5.832036, 7.02658, 13.290159], [7.358229, 5.015273, 12.390942], [7.375339, 8.033954, 11.363073], [5.784714, 6.009656, 10.350052], [4.200314, 4.023416, 9.376531], [7.375339, 7.00943, 8.363511], [5.773829, 5.017799, 7.335642], [5.832036, 8.016805, 6.436425], [7.126236, 5.983657, 5.19449], [8.710636, 4.049415, 14.532093], [0.498435, 2.016267, 15.774028], [0.556642, 5.015273, 16.673245], [8.461532, 3.023642, 17.701114], [6.883357, 0.999343, 0.038928], [0.545757, 4.023416, 1.012449], [8.461532, 1.999118, 2.02547], [8.478642, 5.017799, 3.053339], [0.498435, 3.006492, 3.952556], [7.416436, 2.016267, 13.290159], [8.942629, 0.00496, 12.390942], [8.959739, 3.023642, 11.363073], [7.369114, 0.999343, 10.350052], [5.784714, 9.033728, 9.376531], [8.959739, 1.999118, 8.363511], [7.358229, 0.007487, 7.335642], [7.416436, 3.006492, 6.436425], [8.710636, 0.973344, 5.19449], [0.788636, 9.059728, 14.532093], [2.082835, 7.02658, 15.774028], [2.141042, 0.00496, 16.673245], [0.539532, 8.033954, 17.701114], [8.467757, 6.009656, 0.038928], [2.130157, 9.033728, 1.012449], [0.539532, 7.00943, 2.02547], [0.556642, 0.007487, 3.053339], [2.082835, 8.016805, 3.952556], [9.000836, 7.02658, 13.290159], [1.020629, 5.015273, 12.390942], [1.037739, 8.033954, 11.363073], [8.953514, 6.009656, 10.350052], [7.369114, 4.023416, 9.376531], [1.037739, 7.00943, 8.363511], [8.942629, 5.017799, 7.335642], [9.000836, 8.016805, 6.436425], [0.788636, 5.983657, 5.19449]]}, "relaxed_by_dft_angstrom": {"symbols": ["W", "W", "W", "W", "W", "W", "W", "W", "W", "W", "W", "W", "W", "W", "W", "W", "W", "W", "W", "W", "W", "W", "W", "W", "W", "W", "W", "W", "W", "W", "W", "W", "W", "W", "W", "W", "W", "W", "W", "W", "W", "W", "W", "W", "W", "W", "W", "W", "W", "W", "W", "W", "W", "W", "W", "W", "W", "W", "W", "W", "W", "W", "W", "W", "W", "W", "W", "W", "W", "W", "W", "W", "W", "W", "W", "W", "W", "W", "W", "W", "W", "W", "W", "W", "W", "W", "W", "W", "W", "W", "W", "W", "W", "W", "W", "W", "W", "W", "W", "W", "W", "W", "W", "W", "W", "W", "W", "W"], "cell": [[9.5064, 0.0, 0.0], [0.0, 10.020625, 0.0], [0.0, 0.0, 18.675206]], "positions": [[2.373036, 4.037517, 14.532093], [3.594431, 2.003115, 15.765223], [3.662428, 5.007804, 16.67887], [2.076861, 3.022158, 17.704202], [0.490946, 1.002311, 0.036377], [3.659746, 4.020448, 1.015001], [2.076861, 2.000601, 2.022382], [2.078028, 5.025268, 3.047714], [3.594431, 3.019645, 3.961361], [1.15164, 2.003115, 13.298964], [2.668043, -0.002508, 12.385317], [2.66921, 3.022158, 11.359985], [1.086325, 1.002311, 10.352604], [9.008325, 9.030761, 9.37398], [2.66921, 2.000601, 8.366599], [1.083643, 0.014955, 7.341267], [1.15164, 3.019645, 6.42762], [2.373036, 0.985242, 5.19449], [3.957436, 9.047829, 14.532093], [5.178831, 7.013427, 15.765223], [5.246828, -0.002508, 16.67887], [3.661261, 8.032471, 17.704202], [2.075346, 6.012623, 0.036377], [5.244146, 9.030761, 1.015001], [3.661261, 7.010914, 2.022382], [3.662428, 0.014955, 3.047714], [5.178831, 8.029957, 3.961361], [2.73604, 7.013427, 13.298964], [4.252443, 5.007804, 12.385317], [4.25361, 8.032471, 11.359985], [2.670725, 6.012623, 10.352604], [1.086325, 4.020448, 9.37398], [4.25361, 7.010914, 8.366599], [2.668043, 5.025268, 7.341267], [2.73604, 8.029957, 6.42762], [3.957436, 5.995555, 5.19449], [5.541836, 4.037517, 14.532093], [6.763231, 2.003115, 15.765223], [6.831228, 5.007804, 16.67887], [5.245661, 3.022158, 17.704202], [3.659746, 1.002311, 0.036377], [6.828546, 4.020448, 1.015001], [5.245661, 2.000601, 2.022382], [5.246828, 5.025268, 3.047714], [6.763231, 3.019645, 3.961361], [4.32044, 2.003115, 13.298964], [5.836843, -0.002508, 12.385317], [5.83801, 3.022158, 11.359985], [4.255125, 1.002311, 10.352604], [2.670725, 9.030761, 9.37398], [5.83801, 2.000601, 8.366599], [4.252443, 0.014955, 7.341267], [4.32044, 3.019645, 6.42762], [5.541836, 0.985242, 5.19449], [7.126236, 9.047829, 14.532093], [8.347631, 7.013427, 15.765223], [8.415628, -0.002508, 16.67887], [6.830061, 8.032471, 17.704202], [5.244146, 6.012623, 0.036377], [8.412946, 9.030761, 1.015001], [6.830061, 7.010914, 2.022382], [6.831228, 0.014955, 3.047714], [8.347631, 8.029957, 3.961361], [5.90484, 7.013427, 13.298964], [7.421243, 5.007804, 12.385317], [7.42241, 8.032471, 11.359985], [5.839525, 6.012623, 10.352604], [4.255125, 4.020448, 9.37398], [7.42241, 7.010914, 8.366599], [5.836843, 5.025268, 7.341267], [5.90484, 8.029957, 6.42762], [7.126236, 5.995555, 5.19449], [8.710636, 4.037517, 14.532093], [0.425631, 2.003115, 15.765223], [0.493628, 5.007804, 16.67887], [8.414461, 3.022158, 17.704202], [6.828546, 1.002311, 0.036377], [0.490946, 4.020448, 1.015001], [8.414461, 2.000601, 2.022382], [8.415628, 5.025268, 3.047714], [0.425631, 3.019645, 3.961361], [7.48924, 2.003115, 13.298964], [9.005643, -0.002508, 12.385317], [9.00681, 3.022158, 11.359985], [7.423925, 1.002311, 10.352604], [5.839525, 9.030761, 9.37398], [9.00681, 2.000601, 8.366599], [7.421243, 0.014955, 7.341267], [7.48924, 3.019645, 6.42762], [8.710636, 0.985242, 5.19449], [0.788636, 9.047829, 14.532093], [2.010031, 7.013427, 15.765223], [2.078028, -0.002508, 16.67887], [0.492461, 8.032471, 17.704202], [8.412946, 6.012623, 0.036377], [2.075346, 9.030761, 1.015001], [0.492461, 7.010914, 2.022382], [0.493628, 0.014955, 3.047714], [2.010031, 8.029957, 3.961361], [9.07364, 7.013427, 13.298964], [1.083643, 5.007804, 12.385317], [1.08481, 8.032471, 11.359985], [9.008325, 6.012623, 10.352604], [7.423925, 4.020448, 9.37398], [1.08481, 7.010914, 8.366599], [9.005643, 5.025268, 7.341267], [9.07364, 8.029957, 6.42762], [0.788636, 5.995555, 5.19449]]}}, {"cell": "Σ5(310) tilt boundary with one Li", "site": "in place of one W, 0.1 Å from site 1, with like sites only 2.57 Å apart, 6 neighbours at 2.57–2.72 Å and the next at 3.00", "energy_from_the_grain_eV": -0.351, "k_mesh": [4, 3, 2], "energy_eV": -1112686.3373603455, "stress_GPa": [[5.803, -0.0083, -0.2093], [-0.0083, 3.8177, -0.1072], [-0.2093, -0.1072, 1.165]], "total_site_moment_bohr_magnetons": 0.0, "start_made_by": "relaxation in the learned potential PET-OMat", "start_angstrom": {"symbols": ["W", "W", "W", "W", "W", "W", "W", "W", "W", "W", "W", "W", "W", "W", "W", "W", "W", "W", "W", "W", "W", "W", "W", "W", "W", "W", "W", "W", "W", "W", "W", "W", "W", "W", "W", "W", "W", "W", "W", "W", "W", "W", "W", "W", "W", "W", "W", "W", "W", "W", "W", "W", "W", "W", "W", "W", "W", "W", "W", "W", "W", "W", "W", "W", "W", "W", "W", "W", "W", "W", "W", "W", "W", "W", "W", "W", "W", "W", "W", "W", "W", "W", "W", "W", "W", "W", "W", "W", "W", "W", "W", "Li", "W", "W", "W", "W", "W", "W", "W", "W", "W", "W", "W", "W", "W", "W", "W", "W"], "cell": [[9.5064, 0.0, 0.0], [0.0, 10.020625, 0.0], [0.0, 0.0, 18.675206]], "positions": [[2.369588, 3.991431, 14.563117], [3.612398, 1.996346, 15.775085], [3.682118, 5.002178, 16.664808], [2.088612, 3.027727, 17.698786], [0.504543, 1.013534, 0.032541], [3.671522, 4.025968, 1.013683], [2.085745, 2.007324, 2.022699], [2.085636, 5.033952, 3.034218], [3.601, 3.025191, 3.963335], [1.135185, 1.997591, 13.298608], [2.653905, 0.002478, 12.396303], [2.659615, 3.025361, 11.368747], [1.07704, 0.997957, 10.36058], [9.00065, 9.028432, 9.384303], [2.661328, 1.999843, 8.375291], [1.078128, 0.013667, 7.347338], [1.145026, 3.020499, 6.434484], [2.375966, 0.989867, 5.19985], [3.947087, 9.060035, 14.536657], [5.183905, 7.026808, 15.787723], [5.260325, 0.000482, 16.687449], [3.686242, 8.040968, 17.720129], [2.089998, 6.035991, -0.013795], [5.253149, 9.032548, 1.011657], [3.670035, 7.011974, 2.02663], [3.668383, 0.019181, 3.046891], [5.185875, 8.033539, 3.96104], [2.689971, 7.008318, 13.358429], [4.226262, 5.020378, 12.4151], [4.218679, 8.021544, 11.407115], [2.657685, 6.013941, 10.378081], [1.076989, 4.020921, 9.385037], [4.243739, 7.013504, 8.383433], [2.661682, 5.026504, 7.352661], [2.730577, 8.029119, 6.435297], [3.960105, 5.998137, 5.201628], [5.542856, 4.042638, 14.538951], [6.775346, 2.006376, 15.772021], [6.846537, 5.019241, 16.672791], [5.259612, 3.033788, 17.703862], [3.666407, 1.014202, 0.036081], [6.842675, 4.028547, 1.009243], [5.255351, 2.004921, 2.022113], [5.254128, 5.030164, 3.048925], [6.771967, 3.026301, 3.960489], [4.310931, 2.00153, 13.306756], [5.826821, -0.003371, 12.39197], [5.824857, 3.026327, 11.370577], [4.244749, 0.997166, 10.363618], [2.661859, 9.026628, 9.38887], [5.829218, 2.001369, 8.375285], [4.246138, 0.014736, 7.348737], [4.312788, 3.022031, 6.435288], [5.544834, 0.991854, 5.198838], [7.12091, 9.056123, 14.53737], [8.376805, 7.026582, 15.775562], [8.43036, 0.000719, 16.681885], [6.850875, 8.035557, 17.705399], [5.254519, 6.016103, 0.034773], [8.427989, 9.034057, 1.010553], [6.841796, 7.01496, 2.016366], [6.838584, 0.019974, 3.053288], [8.355658, 8.033261, 3.959398], [5.89421, 7.014469, 13.315044], [7.406193, 5.008754, 12.396317], [7.404512, 8.033306, 11.365436], [5.823499, 6.015074, 10.369152], [4.244286, 4.022291, 9.387608], [7.412323, 7.011299, 8.374377], [5.829717, 5.027063, 7.350597], [5.897111, 8.030367, 6.434063], [7.128237, 5.999025, 5.197524], [8.714005, 4.043838, 14.539542], [0.432527, 1.993066, 15.764393], [0.525851, 5.021865, 16.658491], [8.435091, 3.041056, 17.695736], [6.840363, 1.003454, 0.035962], [0.504529, 4.028553, 1.010509], [8.424647, 2.005769, 2.019235], [8.425229, 5.03048, 3.04679], [0.433304, 3.024349, 3.962042], [7.479872, 2.003087, 13.303555], [8.999633, -0.009426, 12.398814], [8.995701, 3.021726, 11.366174], [7.413412, 1.0017, 10.359226], [5.826982, 9.029041, 9.384806], [8.998334, 2.00031, 8.372885], [7.414554, 0.013786, 7.348078], [7.481167, 3.020793, 6.433402], [8.713032, 0.989937, 5.197052], [0.804864, 9.046396, 14.513285], [2.070881, 7.056521, 15.847206], [2.093698, -0.030884, 16.665028], [0.513209, 8.041229, 17.696717], [8.432748, 6.018038, 0.029581], [2.085838, 9.034627, 1.012197], [0.504373, 7.014921, 2.020994], [0.501964, 0.019613, 3.045292], [2.015851, 8.031657, 3.963131], [9.053081, 7.018763, 13.302348], [1.071925, 5.007112, 12.410972], [1.079134, 8.021303, 11.379178], [8.997095, 6.011929, 10.362188], [7.412775, 4.021939, 9.383129], [1.076427, 7.010015, 8.376449], [8.998717, 5.025643, 7.348404], [9.068056, 8.028942, 6.43219], [0.791682, 5.994641, 5.198961]]}, "relaxed_by_dft_angstrom": {"symbols": ["W", "W", "W", "W", "W", "W", "W", "W", "W", "W", "W", "W", "W", "W", "W", "W", "W", "W", "W", "W", "W", "W", "W", "W", "W", "W", "W", "W", "W", "W", "W", "W", "W", "W", "W", "W", "W", "W", "W", "W", "W", "W", "W", "W", "W", "W", "W", "W", "W", "W", "W", "W", "W", "W", "W", "W", "W", "W", "W", "W", "W", "W", "W", "W", "W", "W", "W", "W", "W", "W", "W", "W", "W", "W", "W", "W", "W", "W", "W", "W", "W", "W", "W", "W", "W", "W", "W", "W", "W", "W", "W", "Li", "W", "W", "W", "W", "W", "W", "W", "W", "W", "W", "W", "W", "W", "W", "W", "W"], "cell": [[9.5064, 0.0, 0.0], [0.0, 10.020625, 0.0], [0.0, 0.0, 18.675206]], "positions": [[2.363446, 4.017524, 14.561683], [3.601585, 2.001869, 15.771084], [3.672621, 5.012216, 16.674577], [2.081401, 3.026725, 17.693756], [0.498122, 1.013107, 0.032414], [3.664318, 4.029067, 1.012841], [2.078948, 2.008608, 2.021467], [2.081379, 5.035343, 3.030885], [3.592289, 3.024617, 3.963995], [1.145447, 1.999188, 13.299714], [2.656034, 0.000427, 12.393867], [2.666262, 3.022453, 11.37087], [1.080917, 0.998589, 10.359612], [9.004845, 9.028656, 9.385504], [2.666133, 1.998977, 8.375432], [1.08102, 0.014454, 7.34804], [1.148948, 3.019776, 6.435089], [2.371684, 0.989382, 5.199538], [3.947503, 9.06813, 14.528127], [5.162623, 7.029848, 15.784714], [5.25283, 0.000938, 16.688161], [3.678462, 8.048201, 17.729214], [2.080634, 6.035342, -0.012881], [5.24833, 9.034779, 1.016752], [3.663784, 7.010142, 2.029295], [3.664582, 0.021558, 3.046211], [5.176565, 8.033368, 3.964744], [2.694541, 6.996247, 13.348051], [4.232397, 5.016399, 12.423342], [4.226936, 8.019565, 11.410191], [2.663643, 6.008853, 10.373442], [1.083574, 4.019462, 9.384263], [4.250368, 7.013795, 8.386295], [2.664649, 5.025511, 7.350941], [2.734684, 8.028704, 6.437014], [3.958212, 5.997728, 5.198871], [5.53705, 4.024637, 14.540845], [6.768181, 2.001446, 15.770843], [6.839551, 5.024282, 16.666404], [5.254439, 3.034358, 17.700739], [3.661616, 1.017238, 0.034603], [6.837456, 4.03014, 1.006827], [5.249726, 2.006267, 2.022613], [5.250652, 5.028792, 3.049896], [6.769176, 3.025072, 3.95624], [4.318859, 2.001642, 13.307218], [5.834231, -0.006208, 12.391255], [5.832363, 3.024798, 11.371786], [4.249332, 0.996047, 10.362045], [2.666006, 9.027603, 9.388206], [5.83431, 2.000476, 8.374726], [4.25071, 0.015092, 7.347861], [4.315607, 3.023427, 6.435219], [5.541132, 0.998351, 5.199473], [7.123612, 9.061547, 14.533526], [8.370168, 7.026453, 15.781038], [8.425699, -0.001219, 16.685896], [6.844077, 8.03711, 17.701734], [5.249813, 6.017179, 0.035493], [8.419727, 9.036167, 1.015556], [6.835308, 7.015919, 2.018617], [6.836532, 0.020556, 3.056286], [8.353022, 8.03159, 3.961601], [5.921726, 7.005745, 13.321729], [7.413994, 5.001717, 12.39514], [7.410481, 8.030411, 11.370817], [5.829889, 6.014237, 10.370968], [4.250415, 4.023139, 9.389265], [7.417473, 7.011784, 8.373501], [5.831195, 5.027141, 7.350155], [5.903899, 8.03028, 6.434089], [7.123946, 5.996431, 5.195561], [8.713703, 4.032362, 14.539801], [0.431453, 1.987425, 15.766497], [0.521785, 5.028313, 16.656107], [8.428659, 3.040046, 17.691792], [6.835525, 1.004691, 0.037109], [0.500115, 4.03224, 1.008444], [8.419424, 2.006761, 2.018428], [8.420195, 5.029756, 3.045784], [0.429207, 3.024221, 3.962927], [7.488257, 1.998839, 13.304066], [9.008625, -0.008687, 12.403366], [9.002459, 3.020551, 11.36804], [7.417244, 0.999751, 10.357608], [5.834924, 9.029317, 9.382865], [9.002747, 1.999631, 8.373267], [7.419433, 0.016538, 7.348204], [7.48406, 3.023264, 6.432429], [8.70719, 0.990488, 5.19347], [0.817836, 9.037396, 14.501921], [2.091017, 7.067047, 15.842498], [2.090422, -0.029885, 16.666577], [0.505586, 8.040744, 17.697691], [8.422734, 6.018197, 0.02889], [2.078779, 9.037478, 1.015039], [0.499364, 7.013518, 2.023814], [0.498074, 0.020351, 3.045139], [2.011837, 8.032871, 3.968063], [9.068426, 7.011908, 13.312869], [1.071103, 5.002298, 12.403892], [1.083741, 8.021834, 11.377451], [9.001691, 6.009768, 10.362764], [7.418754, 4.022933, 9.382766], [1.081664, 7.008041, 8.376495], [9.001677, 5.027038, 7.347943], [9.074964, 8.031153, 6.431131], [0.790131, 5.995069, 5.197974]]}}, {"cell": "Σ5(310) tilt boundary with one Li", "site": "interstitial, 9 neighbours at 2.28–3.02 Å and the next at 3.75", "energy_from_the_grain_eV": -0.346, "k_mesh": [4, 3, 2], "energy_eV": -1123083.6146004137, "stress_GPa": [[4.2025, 0.0, 0.5962], [0.0, 2.6152, 0.0], [0.5962, 0.0, -1.0895]], "total_site_moment_bohr_magnetons": 0.0, "start_made_by": "relaxation in the learned potential PET-OMat", "start_angstrom": {"symbols": ["W", "W", "W", "W", "W", "W", "W", "W", "W", "W", "W", "W", "W", "W", "W", "W", "W", "W", "W", "W", "W", "W", "W", "W", "W", "W", "W", "W", "W", "W", "W", "W", "W", "W", "W", "W", "W", "W", "W", "W", "W", "W", "W", "W", "W", "W", "W", "W", "W", "W", "W", "W", "W", "W", "W", "W", "W", "W", "W", "W", "W", "W", "W", "W", "W", "W", "W", "W", "W", "W", "W", "W", "W", "W", "W", "W", "W", "W", "W", "W", "W", "W", "W", "W", "W", "W", "W", "W", "W", "W", "W", "W", "W", "W", "W", "W", "W", "W", "W", "W", "W", "W", "W", "W", "W", "W", "W", "W", "Li"], "cell": [[9.5064, 0.0, 0.0], [0.0, 10.020625, 0.0], [0.0, 0.0, 18.675206]], "positions": [[2.374557, 4.040498, 14.537277], [3.6184, 2.008716, 15.770439], [3.687046, 5.010189, 16.675241], [2.10414, 3.026913, 17.703965], [0.522648, 1.011251, 0.022592], [3.693217, 4.023248, 1.010429], [2.117171, 2.011345, 2.014274], [2.10155, 5.025775, 3.048381], [3.63613, 3.039045, 3.953661], [1.132893, 2.009265, 13.306196], [2.64691, 0.002135, 12.399294], [2.644579, 3.027691, 11.369401], [1.05734, 1.011251, 10.377315], [8.969112, 9.037932, 9.415042], [2.640418, 2.012191, 8.381548], [1.045231, 0.036095, 7.429375], [1.117466, 3.023721, 6.438956], [2.398843, 1.024817, 5.198313], [3.959384, 9.048151, 14.53736], [5.204023, 7.016355, 15.770789], [5.272084, 0.002069, 16.674656], [3.6927, 8.036692, 17.696555], [2.106079, 6.012032, 0.028673], [5.285225, 9.03715, 1.006852], [3.725979, 6.999155, 1.98163], [3.713254, 0.030405, 3.038822], [5.234396, 8.034868, 3.954676], [2.715578, 7.016734, 13.303642], [4.230028, 5.009966, 12.397015], [4.225902, 8.036794, 11.372344], [2.641303, 6.015257, 10.363057], [1.057649, 4.025363, 9.385072], [4.212934, 7.013511, 8.382566], [2.638928, 5.032154, 7.342355], [2.700626, 8.027429, 6.435305], [3.971872, 5.99935, 5.195947], [5.543195, 4.039275, 14.537556], [6.786375, 2.008376, 15.771955], [6.856361, 5.009966, 16.678098], [5.274253, 3.02621, 17.704754], [3.694414, 1.007991, 0.030771], [6.863425, 4.024351, 1.016702], [5.283819, 2.008316, 2.019678], [5.282414, 5.026809, 3.048467], [6.795876, 3.025889, 3.964561], [4.300014, 2.008376, 13.303158], [5.814305, 0.002069, 12.400457], [5.812135, 3.02621, 11.370359], [4.225077, 1.007367, 10.364428], [2.641436, 9.034312, 9.393323], [5.802569, 2.008316, 8.380229], [4.213668, 0.018439, 7.347999], [4.290513, 3.025889, 6.435347], [5.543195, 0.985502, 5.199953], [7.127005, 9.048151, 14.537753], [8.370811, 7.016734, 15.771472], [8.439479, 0.002135, 16.675819], [6.860486, 8.036794, 17.702769], [5.284231, 6.009619, 0.026543], [8.444952, 9.034312, 1.006583], [6.873454, 7.013511, 2.017341], [6.872721, 0.018439, 3.051908], [8.385763, 8.027429, 3.964603], [5.882366, 7.016355, 13.304325], [7.399343, 5.010189, 12.399872], [7.393688, 8.036692, 11.378558], [5.802157, 6.009619, 10.373363], [4.222963, 4.024351, 9.383205], [7.360409, 6.999155, 8.418276], [5.803975, 5.026809, 7.35144], [5.851993, 8.034868, 6.445232], [7.114517, 5.99935, 5.20396], [8.711832, 4.040498, 14.537836], [0.447096, 2.009265, 15.768918], [0.516405, 5.010771, 16.67779], [8.441809, 3.027691, 17.705712], [6.861311, 1.007367, 0.035479], [0.522339, 4.025363, 1.014834], [8.44597, 2.012191, 2.018358], [8.447461, 5.032154, 3.057552], [0.462523, 3.023721, 3.960951], [7.467989, 2.008716, 13.304675], [8.983313, 0.00309, 12.405148], [8.982248, 3.026913, 11.371147], [7.391974, 1.007991, 10.369136], [5.801163, 9.03715, 9.393054], [8.969217, 2.011345, 8.385633], [7.373135, 0.030405, 7.361085], [7.450259, 3.039045, 6.446247], [8.687546, 1.024817, 5.201594], [0.789995, 9.04612, 14.537556], [2.033488, 7.01517, 15.769463], [2.103076, 0.00309, 16.669964], [0.520653, 8.036913, 17.700024], [8.445085, 6.015257, 0.036849], [2.117276, 9.037932, 0.984865], [0.531203, 7.015025, 2.009051], [0.534758, 0.036095, 2.970531], [2.183324, 7.985707, 3.845734], [9.052902, 7.01517, 13.305651], [1.063584, 5.010771, 12.397323], [1.059335, 8.036913, 11.375088], [8.980309, 6.012032, 10.371234], [7.393171, 4.023248, 9.389478], [1.048785, 7.015025, 8.390856], [8.984839, 5.025775, 7.351526], [8.903065, 7.985707, 6.554173], [0.789995, 6.095306, 5.199953], [0.789995, 9.123007, 5.199953]]}, "relaxed_by_dft_angstrom": {"symbols": ["W", "W", "W", "W", "W", "W", "W", "W", "W", "W", "W", "W", "W", "W", "W", "W", "W", "W", "W", "W", "W", "W", "W", "W", "W", "W", "W", "W", "W", "W", "W", "W", "W", "W", "W", "W", "W", "W", "W", "W", "W", "W", "W", "W", "W", "W", "W", "W", "W", "W", "W", "W", "W", "W", "W", "W", "W", "W", "W", "W", "W", "W", "W", "W", "W", "W", "W", "W", "W", "W", "W", "W", "W", "W", "W", "W", "W", "W", "W", "W", "W", "W", "W", "W", "W", "W", "W", "W", "W", "W", "W", "W", "W", "W", "W", "W", "W", "W", "W", "W", "W", "W", "W", "W", "W", "W", "W", "W", "Li"], "cell": [[9.5064, 0.0, 0.0], [0.0, 10.020625, 0.0], [0.0, 0.0, 18.675206]], "positions": [[2.375514, 4.041072, 14.537938], [3.607049, 2.008427, 15.769683], [3.677047, 5.008634, 16.674269], [2.09257, 3.027059, 17.702431], [0.512612, 1.010881, 0.019979], [3.682262, 4.024482, 1.009466], [2.104309, 2.012556, 2.0153], [2.083944, 5.021821, 3.051361], [3.617309, 3.038592, 3.956746], [1.145395, 2.008622, 13.307933], [2.657076, 0.001764, 12.40129], [2.656848, 3.028416, 11.37114], [1.067377, 1.010881, 10.379928], [8.978681, 9.037585, 9.422942], [2.652903, 2.01544, 8.381598], [1.045923, 0.033465, 7.434306], [1.138749, 3.018922, 6.438312], [2.400179, 1.009929, 5.188516], [3.959486, 9.04722, 14.539231], [5.19156, 7.014553, 15.767838], [5.263116, 0.00204, 16.673049], [3.682045, 8.036555, 17.69462], [2.096487, 6.010306, 0.029329], [5.276076, 9.037687, 1.0036], [3.713837, 6.99733, 1.980128], [3.70828, 0.030562, 3.035204], [5.234038, 8.032508, 3.94965], [2.727806, 7.0137, 13.304629], [4.239294, 5.008743, 12.394285], [4.237393, 8.037269, 11.37606], [2.651428, 6.015947, 10.362156], [1.068658, 4.024919, 9.385852], [4.220934, 7.01558, 8.380388], [2.649626, 5.036666, 7.336987], [2.698731, 8.044158, 6.422657], [3.973847, 6.006323, 5.198283], [5.543194, 4.046176, 14.537556], [6.773457, 2.010112, 15.769957], [6.847095, 5.008743, 16.680828], [5.262783, 3.026032, 17.702917], [3.683699, 1.008816, 0.029321], [6.852822, 4.02384, 1.018433], [5.269476, 2.009075, 2.022047], [5.270471, 5.027964, 3.050658], [6.780231, 3.025292, 3.966254], [4.312931, 2.010112, 13.305156], [5.823272, 0.00204, 12.402064], [5.823606, 3.026032, 11.372196], [4.235483, 1.007794, 10.365841], [2.649797, 9.036483, 9.393794], [5.816913, 2.009075, 8.37786], [4.220217, 0.021397, 7.351195], [4.306158, 3.025292, 6.433653], [5.543194, 0.97684, 5.199953], [7.126903, 9.04722, 14.535882], [8.358582, 7.0137, 15.770484], [8.429312, 0.001764, 16.673823], [6.848995, 8.037269, 17.699053], [5.275243, 6.010969, 0.028052], [8.436591, 9.036483, 1.006113], [6.865455, 7.01558, 2.019519], [6.866171, 0.021397, 3.048712], [8.387658, 8.044158, 3.97725], [5.894829, 7.014553, 13.307275], [7.409342, 5.008634, 12.400844], [7.404344, 8.036555, 11.380493], [5.811146, 6.010969, 10.371855], [4.233567, 4.02384, 9.381474], [7.372552, 6.99733, 8.419779], [5.815917, 5.027964, 7.349249], [5.852351, 8.032508, 6.450257], [7.112541, 6.006323, 5.201624], [8.710875, 4.041072, 14.537175], [0.434594, 2.008622, 15.767179], [0.50662, 5.009647, 16.678217], [8.42954, 3.028416, 17.703973], [6.850906, 1.007794, 0.034066], [0.51133, 4.024919, 1.014055], [8.433485, 2.01544, 2.018309], [8.436763, 5.036666, 3.06292], [0.44124, 3.018922, 3.961595], [7.47934, 2.008427, 13.30543], [8.991843, 0.00303, 12.410572], [8.993818, 3.027059, 11.372682], [7.402689, 1.008816, 10.370586], [5.810313, 9.037687, 9.396307], [8.982079, 2.012556, 8.384607], [7.378109, 0.030562, 7.364703], [7.46908, 3.038592, 6.443161], [8.686209, 1.009929, 5.211391], [0.789994, 9.040722, 14.537556], [2.022766, 7.012344, 15.769681], [2.094545, 0.00303, 16.664541], [0.508761, 8.037893, 17.694717], [8.43496, 6.015947, 0.037751], [2.107708, 9.037585, 0.976965], [0.51883, 7.014479, 2.003698], [0.534066, 0.033465, 2.9656], [2.191357, 7.976045, 3.821381], [9.063623, 7.012344, 13.305432], [1.073369, 5.009647, 12.396896], [1.071227, 8.037893, 11.380396], [8.989902, 6.010306, 10.370578], [7.404127, 4.024482, 9.390441], [1.061159, 7.014479, 8.396209], [9.002444, 5.021821, 7.348546], [8.895031, 7.976045, 6.578526], [0.789994, 6.108607, 5.199953], [0.789994, 9.132212, 5.199953]]}}, {"cell": "Σ5(310) tilt boundary with one Li", "site": "in place of one W, 0.1 Å from site 3, 13 neighbours at 2.69–3.18 Å and the next at 4.11", "energy_from_the_grain_eV": -0.002, "k_mesh": [4, 3, 2], "energy_eV": -1112685.9942750337, "stress_GPa": [[5.7184, -0.1044, -0.215], [-0.1044, 3.8431, 0.0381], [-0.215, 0.0381, 0.8004]], "total_site_moment_bohr_magnetons": 0.0, "start_made_by": "relaxation in the learned potential PET-OMat", "start_angstrom": {"symbols": ["W", "W", "W", "W", "W", "W", "W", "W", "W", "W", "W", "W", "W", "W", "W", "W", "W", "W", "W", "W", "W", "W", "W", "W", "W", "W", "W", "W", "W", "W", "W", "W", "W", "W", "W", "W", "W", "W", "W", "W", "W", "W", "W", "W", "W", "W", "W", "W", "W", "W", "W", "W", "W", "W", "W", "W", "W", "W", "W", "W", "W", "Li", "W", "W", "W", "W", "W", "W", "W", "W", "W", "W", "W", "W", "W", "W", "W", "W", "W", "W", "W", "W", "W", "W", "W", "W", "W", "W", "W", "W", "W", "W", "W", "W", "W", "W", "W", "W", "W", "W", "W", "W", "W", "W", "W", "W", "W", "W"], "cell": [[9.5064, 0.0, 0.0], [0.0, 10.020625, 0.0], [0.0, 0.0, 18.675206]], "positions": [[2.373422, 4.04361, 14.540944], [3.588436, 2.008065, 15.770036], [3.656225, 5.013229, 16.689711], [2.069765, 3.024068, 17.715713], [0.48, 1.00544, 0.04373], [3.652542, 4.020147, 1.025271], [2.069036, 2.001613, 2.027258], [2.070574, 5.029561, 3.053251], [3.584986, 3.013198, 3.960972], [1.159876, 2.005082, 13.305353], [2.676183, -0.00077, 12.390165], [2.679859, 3.023168, 11.363949], [1.0979, 1.003913, 10.356513], [9.020038, 9.031308, 9.375023], [2.685228, 2.002976, 8.36727], [1.09758, 0.018413, 7.346972], [1.174454, 3.027999, 6.423132], [2.379202, 0.980341, 5.200721], [3.958335, 9.049148, 14.54175], [5.174979, 7.019095, 15.775747], [5.240853, 0.002389, 16.684958], [3.656613, 8.038012, 17.721059], [2.065388, 6.021508, 0.048965], [5.227705, 9.029457, 1.021699], [3.647128, 7.011646, 2.03261], [3.671596, 0.017239, 3.044189], [5.129377, 8.032028, 3.971787], [2.742427, 7.013717, 13.306598], [4.260232, 5.009155, 12.388643], [4.263812, 8.033198, 11.364797], [2.682875, 6.013512, 10.356016], [1.100169, 4.021185, 9.375793], [4.265286, 7.011279, 8.368601], [2.684732, 5.025185, 7.345876], [2.750583, 8.032686, 6.427021], [3.961333, 5.998574, 5.1993], [5.542796, 4.041879, 14.539309], [6.75973, 2.005043, 15.776686], [6.826015, 5.011682, 16.687341], [5.239274, 3.026527, 17.707556], [3.651936, 1.004744, 0.041595], [6.818508, 4.02992, 1.026408], [5.233633, 2.007935, 2.024301], [5.245406, 5.019178, 3.063503], [6.754449, 2.973165, 3.956461], [4.328217, 2.004242, 13.305386], [5.845049, -0.001066, 12.389047], [5.848586, 3.022442, 11.364127], [4.267217, 1.002007, 10.356467], [2.681482, 9.030173, 9.379311], [5.856408, 1.998062, 8.367668], [4.267479, 0.018057, 7.344946], [4.359142, 2.991688, 6.409489], [5.520016, 0.922766, 5.213907], [7.127369, 9.051336, 14.539843], [8.343528, 7.019312, 15.775862], [8.408482, 0.002432, 16.685053], [6.822399, 8.037489, 17.714241], [5.238179, 6.01044, 0.047737], [8.405183, 9.029365, 1.021801], [6.811275, 7.042474, 2.043443], [6.824257, 0.080887, 2.999314], [8.290302, 8.068186, 3.987636], [5.911414, 7.014404, 13.306676], [7.428531, 5.010146, 12.389526], [7.432044, 8.033438, 11.36462], [5.850906, 6.012965, 10.355805], [4.269255, 4.018888, 9.373114], [7.436494, 7.011468, 8.368018], [5.85113, 5.024028, 7.341201], [5.92736, 8.030145, 6.416386], [7.129811, 6.002945, 5.191091], [8.711427, 4.043933, 14.539885], [0.419909, 2.009027, 15.77046], [0.488388, 5.013667, 16.691371], [8.406996, 3.027169, 17.707047], [6.820228, 0.99775, 0.06975], [0.475733, 4.019399, 1.027743], [8.410221, 2.013528, 2.019546], [8.405273, 5.036038, 3.066546], [0.41741, 3.017968, 3.959113], [7.496606, 2.004932, 13.306726], [9.013341, -0.000156, 12.389766], [9.01702, 3.023314, 11.365278], [7.436273, 1.002336, 10.354097], [5.851916, 9.028492, 9.373201], [9.021421, 2.004546, 8.369182], [7.438611, 0.013806, 7.330538], [7.508078, 3.026088, 6.431585], [8.756757, 1.026181, 5.243182], [0.788989, 9.050834, 14.541989], [2.005543, 7.018393, 15.771389], [2.071332, 0.000176, 16.691883], [0.482166, 8.037455, 17.721237], [8.402401, 6.012656, 0.049474], [2.060176, 9.034353, 1.02573], [0.468467, 7.017419, 2.044544], [0.450487, 0.018612, 3.054819], [1.98778, 8.042909, 3.966023], [9.080149, 7.015, 13.307159], [1.091037, 5.010034, 12.389433], [1.094021, 8.033772, 11.364553], [9.019923, 6.013716, 10.357269], [7.436483, 4.020935, 9.37824], [1.097996, 7.012154, 8.366172], [9.019901, 5.027693, 7.347715], [9.090874, 8.025518, 6.415931], [0.788554, 5.993647, 5.193162]]}, "relaxed_by_dft_angstrom": {"symbols": ["W", "W", "W", "W", "W", "W", "W", "W", "W", "W", "W", "W", "W", "W", "W", "W", "W", "W", "W", "W", "W", "W", "W", "W", "W", "W", "W", "W", "W", "W", "W", "W", "W", "W", "W", "W", "W", "W", "W", "W", "W", "W", "W", "W", "W", "W", "W", "W", "W", "W", "W", "W", "W", "W", "W", "W", "W", "W", "W", "W", "W", "Li", "W", "W", "W", "W", "W", "W", "W", "W", "W", "W", "W", "W", "W", "W", "W", "W", "W", "W", "W", "W", "W", "W", "W", "W", "W", "W", "W", "W", "W", "W", "W", "W", "W", "W", "W", "W", "W", "W", "W", "W", "W", "W", "W", "W", "W", "W"], "cell": [[9.5064, 0.0, 0.0], [0.0, 10.020625, 0.0], [0.0, 0.0, 18.675206]], "positions": [[2.370426, 4.046921, 14.540562], [3.589489, 2.008263, 15.770268], [3.658048, 5.013417, 16.688726], [2.069235, 3.027924, 17.714149], [0.480435, 1.008922, 0.04478], [3.651293, 4.026405, 1.023894], [2.06886, 2.002633, 2.028395], [2.07024, 5.028654, 3.057093], [3.582483, 3.010634, 3.967776], [1.161445, 2.004787, 13.306183], [2.675399, -0.002262, 12.389455], [2.679076, 3.022602, 11.363834], [1.09657, 1.004606, 10.356866], [9.018775, 9.032777, 9.373741], [2.686466, 2.004749, 8.367157], [1.094965, 0.018155, 7.35146], [1.181853, 3.022123, 6.421916], [2.383461, 0.974399, 5.200911], [3.955083, 9.043962, 14.539489], [5.176456, 7.017297, 15.777977], [5.241165, 0.005183, 16.680299], [3.650701, 8.037538, 17.714556], [2.067976, 6.022655, 0.047385], [5.22412, 9.030555, 1.013927], [3.650031, 7.013631, 2.038591], [3.679996, 0.019651, 3.045907], [5.14293, 8.040185, 3.972667], [2.743449, 7.012143, 13.308236], [4.260939, 5.00629, 12.388485], [4.262035, 8.031768, 11.36404], [2.680713, 6.012686, 10.355483], [1.099625, 4.021726, 9.374088], [4.26202, 7.007727, 8.369485], [2.685268, 5.024432, 7.33982], [2.743513, 8.032469, 6.427736], [3.960082, 6.007499, 5.206075], [5.541251, 4.037878, 14.539817], [6.76126, 2.002637, 15.781086], [6.827058, 5.01263, 16.686885], [5.240639, 3.026226, 17.706525], [3.651878, 1.008286, 0.041279], [6.819047, 4.031387, 1.027964], [5.228507, 2.014147, 2.023789], [5.246585, 5.020984, 3.067585], [6.755138, 2.9784, 3.956974], [4.328121, 2.003511, 13.306032], [5.84506, -0.003358, 12.387682], [5.848393, 3.020968, 11.364093], [4.265726, 1.00099, 10.356504], [2.681146, 9.03022, 9.378803], [5.857911, 1.997022, 8.369251], [4.264889, 0.015687, 7.344949], [4.362901, 2.983654, 6.410859], [5.524859, 0.906491, 5.212144], [7.12504, 9.050035, 14.538577], [8.341655, 7.020225, 15.775496], [8.408259, 0.004348, 16.682864], [6.82145, 8.038682, 17.714352], [5.237777, 6.010881, 0.050532], [8.414955, 9.030301, 1.019741], [6.809253, 7.049198, 2.041171], [6.821899, 0.066104, 2.984367], [8.30671, 8.074133, 3.990972], [5.910607, 7.014427, 13.308554], [7.428198, 5.008876, 12.389133], [7.430747, 8.032479, 11.364691], [5.849093, 6.012076, 10.355554], [4.26871, 4.017672, 9.370716], [7.434059, 7.009402, 8.370395], [5.848718, 5.024051, 7.336685], [5.916633, 8.023897, 6.422994], [7.133495, 6.013415, 5.187384], [8.708365, 4.046569, 14.540231], [0.419736, 2.010343, 15.771053], [0.488953, 5.015371, 16.692511], [8.405096, 3.027153, 17.706248], [6.821142, 0.996723, 0.071518], [0.477067, 4.022094, 1.027577], [8.401907, 2.017457, 2.021665], [8.403556, 5.041341, 3.065363], [0.411149, 3.021459, 3.964208], [7.497892, 2.005523, 13.306902], [9.013022, -0.000922, 12.389047], [9.015473, 3.022909, 11.365961], [7.434891, 1.002274, 10.353558], [5.851783, 9.027777, 9.371395], [9.020004, 2.005053, 8.369019], [7.432689, 0.010223, 7.32495], [7.504878, 3.025453, 6.427958], [8.77864, 1.012144, 5.255431], [0.786847, 9.04974, 14.538483], [2.002973, 7.017753, 15.771119], [2.071933, 0.003744, 16.69145], [0.483254, 8.038771, 17.717276], [8.401937, 6.012426, 0.049642], [2.064403, 9.037722, 1.027357], [0.475823, 7.016925, 2.042631], [0.458544, 0.023714, 3.057463], [1.988117, 8.039523, 3.966203], [9.08126, 7.015499, 13.308597], [1.090088, 5.007565, 12.387984], [1.092189, 8.03243, 11.363657], [9.017848, 6.013793, 10.356254], [7.436103, 4.020332, 9.376002], [1.096831, 7.009546, 8.367048], [9.01868, 5.026996, 7.344422], [9.08262, 8.025201, 6.42186], [0.785933, 6.000762, 5.198146]]}}, {"cell": "clean Σ5(210) tilt boundary", "k_mesh": [4, 5, 2], "energy_eV": -873348.3189772194, "stress_GPa": [[3.3706, -0.0, -0.0], [-0.0, 5.5311, -0.2072], [-0.0, -0.2072, -0.4242]], "total_site_moment_bohr_magnetons": 0.0, "start_made_by": "relaxation in the learned potential PET-OMat", "start_angstrom": {"symbols": ["W", "W", "W", "W", "W", "W", "W", "W", "W", "W", "W", "W", "W", "W", "W", "W", "W", "W", "W", "W", "W", "W", "W", "W", "W", "W", "W", "W", "W", "W", "W", "W", "W", "W", "W", "W", "W", "W", "W", "W", "W", "W", "W", "W", "W", "W", "W", "W", "W", "W", "W", "W", "W", "W", "W", "W", "W", "W", "W", "W", "W", "W", "W", "W", "W", "W", "W", "W", "W", "W", "W", "W", "W", "W", "W", "W", "W", "W", "W", "W", "W", "W", "W", "W"], "cell": [[9.5064, 0.0, 0.0], [0.0, 7.085652, -0.0], [0.0, 3.306638, 20.520443]], "positions": [[3.970209, 3.600212, 15.519647], [0.779628, 8.123897, 16.835357], [2.358479, 5.814654, 17.08991], [0.761426, 3.705088, 18.057112], [2.355851, 8.637612, 18.879548], [0.770476, 6.485884, 19.421484], [2.352271, 4.395196, 20.117152], [0.767871, 5.997324, 0.43363], [2.354876, 3.906635, 1.129298], [0.771451, 1.754907, 1.671234], [2.345826, 6.687431, 2.49367], [0.774079, 4.577866, 3.460872], [2.364028, 2.268622, 3.715425], [8.723409, 6.792307, 5.031135], [2.373225, 8.440734, 14.781387], [0.788469, 6.260238, 14.281491], [2.377151, 4.167662, 13.43645], [0.790632, 9.103131, 12.713477], [2.374877, 6.957608, 12.073892], [0.790309, 4.85036, 11.343354], [2.374733, 2.725587, 10.60598], [0.790333, 7.666932, 9.944802], [2.374709, 5.542159, 9.207428], [0.790477, 3.434911, 8.47689], [2.375032, 1.289388, 7.837305], [0.792751, 6.224857, 7.114332], [2.372869, 4.132281, 6.269291], [0.788825, 1.951785, 5.769395], [7.139009, 3.600212, 15.519647], [3.948428, 8.123897, 16.835357], [5.527279, 5.814654, 17.08991], [3.930226, 3.705088, 18.057112], [5.524651, 8.637612, 18.879548], [3.939276, 6.485884, 19.421484], [5.521071, 4.395196, 20.117152], [3.936671, 5.997324, 0.43363], [5.523676, 3.906635, 1.129298], [3.940251, 1.754907, 1.671234], [5.514626, 6.687431, 2.49367], [3.942879, 4.577866, 3.460872], [5.532828, 2.268622, 3.715425], [2.385809, 6.792307, 5.031135], [5.542025, 8.440734, 14.781387], [3.957269, 6.260238, 14.281491], [5.545951, 4.167662, 13.43645], [3.959432, 9.103131, 12.713477], [5.543677, 6.957608, 12.073892], [3.959109, 4.85036, 11.343354], [5.543533, 2.725587, 10.60598], [3.959133, 7.666932, 9.944802], [5.543509, 5.542159, 9.207428], [3.959277, 3.434911, 8.47689], [5.543832, 1.289388, 7.837305], [3.961551, 6.224857, 7.114332], [5.541669, 4.132281, 6.269291], [3.957625, 1.951785, 5.769395], [0.801409, 3.600212, 15.519647], [7.117228, 8.123897, 16.835357], [8.696079, 5.814654, 17.08991], [7.099026, 3.705088, 18.057112], [8.693451, 8.637612, 18.879548], [7.108076, 6.485884, 19.421484], [8.689871, 4.395196, 20.117152], [7.105471, 5.997324, 0.43363], [8.692476, 3.906635, 1.129298], [7.109051, 1.754907, 1.671234], [8.683426, 6.687431, 2.49367], [7.111679, 4.577866, 3.460872], [8.701628, 2.268622, 3.715425], [5.554609, 6.792307, 5.031135], [8.710825, 8.440734, 14.781387], [7.126069, 6.260238, 14.281491], [8.714751, 4.167662, 13.43645], [7.128232, 9.103131, 12.713477], [8.712477, 6.957608, 12.073892], [7.127909, 4.85036, 11.343354], [8.712333, 2.725587, 10.60598], [7.127933, 7.666932, 9.944802], [8.712309, 5.542159, 9.207428], [7.128077, 3.434911, 8.47689], [8.712632, 1.289388, 7.837305], [7.130351, 6.224857, 7.114332], [8.710469, 4.132281, 6.269291], [7.126425, 1.951785, 5.769395]]}, "relaxed_by_dft_angstrom": {"symbols": ["W", "W", "W", "W", "W", "W", "W", "W", "W", "W", "W", "W", "W", "W", "W", "W", "W", "W", "W", "W", "W", "W", "W", "W", "W", "W", "W", "W", "W", "W", "W", "W", "W", "W", "W", "W", "W", "W", "W", "W", "W", "W", "W", "W", "W", "W", "W", "W", "W", "W", "W", "W", "W", "W", "W", "W", "W", "W", "W", "W", "W", "W", "W", "W", "W", "W", "W", "W", "W", "W", "W", "W", "W", "W", "W", "W", "W", "W", "W", "W", "W", "W", "W", "W"], "cell": [[9.5064, 0.0, 0.0], [0.0, 7.085652, 0.0], [0.0, 3.306638, 20.520443]], "positions": [[3.996915, 3.588903, 15.539296], [0.775267, 8.171619, 16.817255], [2.34788, 5.810677, 17.122332], [0.736823, 3.701571, 18.064305], [2.341086, 8.6205, 18.886133], [0.757346, 6.487982, 19.422564], [2.335511, 4.38627, 20.125752], [0.751111, 6.006249, 0.42503], [2.341746, 3.904537, 1.128218], [0.756686, 1.772019, 1.664649], [2.321223, 6.690948, 2.486477], [0.76348, 4.581842, 3.42845], [2.359667, 2.2209, 3.733527], [8.750115, 6.803617, 5.011486], [2.380183, 8.383916, 14.762069], [0.794782, 6.221426, 14.262288], [2.389247, 4.145923, 13.441897], [0.799712, 9.100869, 12.711982], [2.382005, 6.95183, 12.055969], [0.797826, 4.84338, 11.342468], [2.383155, 2.723658, 10.603787], [0.798755, 7.668861, 9.946995], [2.382226, 5.549139, 9.208314], [0.797605, 3.440689, 8.494813], [2.384112, 1.29165, 7.8388], [0.804847, 6.246596, 7.108885], [2.379182, 4.171093, 6.288494], [0.795783, 2.008603, 5.788713], [7.165715, 3.588903, 15.539296], [3.944067, 8.171619, 16.817255], [5.51668, 5.810677, 17.122332], [3.905623, 3.701571, 18.064305], [5.509886, 8.6205, 18.886133], [3.926146, 6.487982, 19.422564], [5.504311, 4.38627, 20.125752], [3.919911, 6.006249, 0.42503], [5.510546, 3.904537, 1.128218], [3.925486, 1.772019, 1.664649], [5.490023, 6.690948, 2.486477], [3.93228, 4.581842, 3.42845], [5.528467, 2.2209, 3.733527], [2.412515, 6.803617, 5.011486], [5.548983, 8.383916, 14.762069], [3.963582, 6.221426, 14.262288], [5.558047, 4.145923, 13.441897], [3.968512, 9.100869, 12.711982], [5.550805, 6.95183, 12.055969], [3.966626, 4.84338, 11.342468], [5.551955, 2.723658, 10.603787], [3.967555, 7.668861, 9.946995], [5.551026, 5.549139, 9.208314], [3.966405, 3.440689, 8.494813], [5.552912, 1.29165, 7.8388], [3.973647, 6.246596, 7.108885], [5.547982, 4.171093, 6.288494], [3.964583, 2.008603, 5.788713], [0.828115, 3.588903, 15.539296], [7.112867, 8.171619, 16.817255], [8.68548, 5.810677, 17.122332], [7.074423, 3.701571, 18.064305], [8.678686, 8.6205, 18.886133], [7.094946, 6.487982, 19.422564], [8.673111, 4.38627, 20.125752], [7.088711, 6.006249, 0.42503], [8.679346, 3.904537, 1.128218], [7.094286, 1.772019, 1.664649], [8.658823, 6.690948, 2.486477], [7.10108, 4.581842, 3.42845], [8.697267, 2.2209, 3.733527], [5.581315, 6.803617, 5.011486], [8.717783, 8.383916, 14.762069], [7.132382, 6.221426, 14.262288], [8.726847, 4.145923, 13.441897], [7.137312, 9.100869, 12.711982], [8.719605, 6.95183, 12.055969], [7.135426, 4.84338, 11.342468], [8.720755, 2.723658, 10.603787], [7.136355, 7.668861, 9.946995], [8.719826, 5.549139, 9.208314], [7.135205, 3.440689, 8.494813], [8.721712, 1.29165, 7.8388], [7.142447, 6.246596, 7.108885], [8.716782, 4.171093, 6.288494], [7.133383, 2.008603, 5.788713]]}}, {"cell": "Σ5(210) tilt boundary with one Li", "site": "interstitial, 10 neighbours at 2.39–3.07 Å and the next at 3.92", "energy_from_the_grain_eV": -1.103, "k_mesh": [4, 5, 2], "energy_eV": -873553.0045676457, "stress_GPa": [[1.5017, -0.0042, -0.2764], [-0.0042, 4.5657, -0.7849], [-0.2764, -0.7849, -1.9843]], "total_site_moment_bohr_magnetons": 0.0, "start_made_by": "relaxation in the learned potential PET-OMat", "start_angstrom": {"symbols": ["W", "W", "W", "W", "W", "W", "W", "W", "W", "W", "W", "W", "W", "W", "W", "W", "W", "W", "W", "W", "W", "W", "W", "W", "W", "W", "W", "W", "W", "W", "W", "W", "W", "W", "W", "W", "W", "W", "W", "W", "W", "W", "W", "W", "W", "W", "W", "W", "W", "W", "W", "W", "W", "W", "W", "W", "W", "W", "W", "W", "W", "W", "W", "W", "W", "W", "W", "W", "W", "W", "W", "W", "W", "W", "W", "W", "W", "W", "W", "W", "W", "W", "W", "W", "Li"], "cell": [[9.5064, 0.0, 0.0], [0.0, 7.085652, 0.0], [0.0, 3.306638, 20.520443]], "positions": [[4.505419, 3.652591, 15.597513], [0.777084, 8.155863, 16.812765], [2.35767, 5.830293, 17.138677], [0.740807, 3.772908, 18.167507], [2.353496, 8.685981, 18.888446], [0.773846, 6.565038, 19.459905], [2.351485, 4.455772, 20.172054], [0.76714, 6.073307, 0.44939], [2.355129, 3.975286, 1.155832], [0.767566, 1.841622, 1.697044], [2.343611, 6.758485, 2.498805], [0.773377, 4.647586, 3.462395], [2.363925, 2.282429, 3.753615], [8.739765, 6.828806, 5.016641], [2.375282, 8.33813, 14.733832], [0.797795, 6.150208, 14.262786], [2.380426, 4.082998, 13.611478], [0.790231, 9.067447, 12.718357], [2.375448, 6.901798, 12.064054], [0.813527, 4.803404, 11.338011], [2.376743, 2.686218, 10.626485], [0.796737, 7.630643, 9.944792], [2.375834, 5.515369, 9.205913], [0.795603, 3.409086, 8.496782], [2.377404, 1.26594, 7.844331], [0.798844, 6.21864, 7.098042], [2.374629, 4.157221, 6.302098], [0.792421, 1.996534, 5.793282], [7.148263, 3.635523, 15.539432], [3.950766, 8.155863, 16.812765], [5.547503, 5.88077, 17.191963], [3.946414, 3.772908, 18.167507], [5.520726, 8.696171, 18.896942], [3.936412, 6.565038, 19.459905], [5.525187, 4.465678, 20.167464], [3.935829, 6.073307, 0.44939], [5.524346, 3.977713, 1.154441], [3.939426, 1.841622, 1.697044], [5.516082, 6.759962, 2.494741], [3.941963, 4.647586, 3.462395], [5.533121, 2.282934, 3.753187], [2.395063, 6.82786, 5.021668], [5.566546, 8.303604, 14.727882], [3.951463, 6.150208, 14.262786], [5.572938, 4.085575, 13.317338], [3.964577, 9.067447, 12.718357], [5.536996, 6.901281, 12.034361], [3.93814, 4.803404, 11.338011], [5.538437, 2.675879, 10.575101], [3.956748, 7.630643, 9.944792], [5.53673, 5.516159, 9.19091], [3.955292, 3.409086, 8.496782], [5.54431, 1.260122, 7.831625], [3.962008, 6.21864, 7.098042], [5.541082, 4.156697, 6.29831], [3.958143, 1.996534, 5.793282], [0.284706, 3.652591, 15.597513], [7.117125, 8.276202, 16.815974], [8.674236, 5.88077, 17.191963], [7.096811, 3.767553, 18.078424], [8.692666, 8.696171, 18.896942], [7.108329, 6.572566, 19.45059], [8.684183, 4.465678, 20.167464], [7.104685, 6.078936, 0.436498], [8.692312, 3.977713, 1.154441], [7.106696, 1.845441, 1.693634], [8.677539, 6.759962, 2.494741], [7.11087, 4.651369, 3.459051], [8.701129, 2.282934, 3.753187], [5.556761, 6.828806, 5.016641], [8.690418, 8.303604, 14.727882], [7.127829, 6.152663, 14.248758], [8.694313, 4.085575, 13.317338], [7.130604, 9.042284, 12.67722], [8.720299, 6.901281, 12.034361], [7.129034, 4.807183, 11.285899], [8.721448, 2.675879, 10.575101], [7.129943, 7.629039, 9.927102], [8.721338, 5.516159, 9.19091], [7.128648, 3.407827, 8.484684], [8.716898, 1.260122, 7.831625], [7.133626, 6.216009, 7.087275], [8.714575, 4.156697, 6.29831], [7.128482, 1.993383, 5.790628], [2.368296, 3.056994, 16.494754]]}, "relaxed_by_dft_angstrom": {"symbols": ["W", "W", "W", "W", "W", "W", "W", "W", "W", "W", "W", "W", "W", "W", "W", "W", "W", "W", "W", "W", "W", "W", "W", "W", "W", "W", "W", "W", "W", "W", "W", "W", "W", "W", "W", "W", "W", "W", "W", "W", "W", "W", "W", "W", "W", "W", "W", "W", "W", "W", "W", "W", "W", "W", "W", "W", "W", "W", "W", "W", "W", "W", "W", "W", "W", "W", "W", "W", "W", "W", "W", "W", "W", "W", "W", "W", "W", "W", "W", "W", "W", "W", "W", "W", "Li"], "cell": [[9.5064, 0.0, 0.0], [0.0, 7.085652, 0.0], [0.0, 3.306638, 20.520443]], "positions": [[4.486504, 3.668939, 15.570604], [0.773936, 8.112935, 16.823372], [2.359167, 5.848777, 17.149907], [0.745019, 3.744713, 18.165341], [2.356991, 8.676535, 18.882766], [0.773929, 6.543917, 19.472567], [2.353018, 4.442927, 20.153575], [0.763336, 6.051105, 0.45032], [2.352833, 3.951054, 1.150892], [0.766082, 1.813609, 1.697682], [2.329003, 6.73282, 2.497013], [0.772308, 4.619843, 3.461001], [2.364672, 2.262786, 3.751942], [8.749312, 6.83115, 5.021161], [2.368368, 8.367504, 14.767325], [0.794047, 6.165972, 14.276879], [2.371928, 4.105748, 13.602779], [0.785664, 9.085335, 12.722011], [2.374954, 6.926589, 12.074965], [0.811891, 4.82846, 11.336164], [2.376976, 2.710188, 10.627141], [0.797443, 7.654114, 9.946836], [2.377994, 5.538639, 9.209045], [0.799406, 3.429915, 8.492493], [2.382622, 1.28651, 7.846862], [0.807481, 6.238558, 7.102398], [2.379998, 4.16963, 6.294687], [0.799384, 2.005715, 5.796176], [7.124139, 3.627541, 15.501921], [3.952076, 8.111615, 16.823738], [5.55063, 5.856954, 17.192806], [3.971403, 3.745601, 18.169174], [5.523416, 8.675841, 18.898939], [3.936623, 6.544162, 19.474131], [5.52604, 4.446328, 20.169113], [3.934973, 6.050905, 0.451602], [5.521796, 3.955354, 1.153254], [3.93577, 1.812828, 1.698824], [5.500994, 6.728917, 2.507923], [3.941553, 4.619768, 3.460191], [5.534, 2.262197, 3.749001], [2.418282, 6.82695, 5.016208], [5.559646, 8.351636, 14.738945], [3.947888, 6.164553, 14.277889], [5.55936, 4.106728, 13.298771], [3.959472, 9.085444, 12.722818], [5.537647, 6.924855, 12.038973], [3.94058, 4.828722, 11.33599], [5.539633, 2.693293, 10.573186], [3.958759, 7.654547, 9.947456], [5.53767, 5.536404, 9.193171], [3.958903, 3.430181, 8.492789], [5.548737, 1.278415, 7.83299], [3.9697, 6.239515, 7.105672], [5.54546, 4.168193, 6.294791], [3.964633, 2.007772, 5.796313], [0.252443, 3.672857, 15.565332], [7.116675, 8.219968, 16.818236], [8.674001, 5.856951, 17.192556], [7.105922, 3.733801, 18.05446], [8.695731, 8.677007, 18.899048], [7.108832, 6.544533, 19.449666], [8.686574, 4.446342, 20.16699], [7.102392, 6.055569, 0.437167], [8.690575, 3.955798, 1.152568], [7.105074, 1.815503, 1.693034], [8.667267, 6.729648, 2.505554], [7.110242, 4.616745, 3.451904], [8.704101, 2.262936, 3.749016], [5.576101, 6.830741, 5.022504], [8.684621, 8.353062, 14.739148], [7.124476, 6.170826, 14.258398], [8.690676, 4.10676, 13.296446], [7.125712, 9.051627, 12.674867], [8.718271, 6.92505, 12.038999], [7.128928, 4.82651, 11.286894], [8.720833, 2.693214, 10.572694], [7.131546, 7.646507, 9.92458], [8.725171, 5.536369, 9.193115], [7.132562, 3.429379, 8.480029], [8.723094, 1.277915, 7.832583], [7.14202, 6.233831, 7.092587], [8.721184, 4.167303, 6.295178], [7.134881, 2.007444, 5.793949], [2.365599, 3.055805, 16.488183]]}}, {"cell": "Σ5(210) tilt boundary with one Li", "site": "in place of one W, 0.1 Å from site 4, 12 neighbours at 2.58–3.27 Å and the next at 4.05", "energy_from_the_grain_eV": -0.789, "k_mesh": [4, 5, 2], "energy_eV": -863155.4201182749, "stress_GPa": [[3.9575, -0.0439, -0.2673], [-0.0439, 5.0308, 0.2774], [-0.2673, 0.2774, -0.1777]], "total_site_moment_bohr_magnetons": 0.0, "start_made_by": "relaxation in the learned potential PET-OMat", "start_angstrom": {"symbols": ["W", "W", "W", "Li", "W", "W", "W", "W", "W", "W", "W", "W", "W", "W", "W", "W", "W", "W", "W", "W", "W", "W", "W", "W", "W", "W", "W", "W", "W", "W", "W", "W", "W", "W", "W", "W", "W", "W", "W", "W", "W", "W", "W", "W", "W", "W", "W", "W", "W", "W", "W", "W", "W", "W", "W", "W", "W", "W", "W", "W", "W", "W", "W", "W", "W", "W", "W", "W", "W", "W", "W", "W", "W", "W", "W", "W", "W", "W", "W", "W", "W", "W", "W", "W"], "cell": [[9.5064, 0.0, 0.0], [0.0, 7.085652, 0.0], [0.0, 3.306638, 20.520443]], "positions": [[4.003592, 3.569224, 15.576689], [0.780647, 7.899679, 16.870438], [2.381862, 5.644053, 16.529347], [0.760333, 3.708337, 18.135015], [2.346394, 8.593479, 18.898233], [0.771851, 6.438727, 19.445521], [2.340667, 4.357553, 20.137961], [0.768207, 5.986995, 0.418584], [2.352674, 3.878489, 1.141135], [0.770218, 1.745152, 1.6798], [2.344134, 6.671162, 2.498717], [0.774392, 4.57452, 3.431481], [2.364279, 2.211141, 3.743825], [8.731177, 6.812098, 5.023817], [2.367324, 8.427347, 14.806037], [0.791351, 6.282783, 14.21942], [2.371589, 4.196393, 13.51692], [0.794126, 9.151083, 12.747364], [2.378053, 7.005919, 12.064745], [0.792556, 4.88618, 11.373352], [2.376823, 2.77296, 10.633474], [0.793465, 7.716265, 9.960163], [2.375697, 5.588364, 9.229502], [0.79217, 3.478794, 8.513517], [2.378212, 1.327704, 7.857525], [0.797148, 6.278383, 7.125466], [2.37565, 4.197075, 6.301843], [0.792004, 2.032753, 5.805962], [7.126379, 3.569224, 15.576689], [3.931078, 8.098637, 16.845319], [5.527592, 5.753508, 17.214471], [3.932899, 3.639021, 18.120186], [5.523418, 8.578193, 18.893496], [3.921818, 6.443777, 19.41866], [5.521407, 4.348325, 20.151397], [3.936296, 5.965608, 0.435185], [5.525051, 3.876084, 1.134059], [3.935145, 1.746546, 1.668205], [5.513533, 6.671131, 2.496412], [3.943478, 4.566917, 3.443539], [5.533847, 2.21436, 3.747702], [2.398794, 6.812098, 5.023817], [5.545204, 8.421252, 14.798352], [3.961877, 6.276995, 14.250342], [5.550348, 4.198529, 13.465544], [3.958546, 9.150747, 12.739529], [5.54537, 7.00771, 12.061735], [3.958089, 4.887737, 11.365618], [5.546665, 2.771904, 10.62717], [3.963013, 7.715673, 9.961219], [5.545756, 5.58686, 9.2296], [3.960055, 3.478075, 8.512441], [5.547326, 1.327265, 7.856354], [3.965528, 6.27972, 7.127713], [5.544551, 4.198368, 6.30098], [3.961574, 2.03347, 5.804372], [0.811785, 3.535647, 15.58337], [7.136617, 8.098637, 16.845319], [8.673323, 5.644053, 16.529347], [7.094168, 3.639021, 18.120186], [8.700442, 8.593479, 18.898233], [7.128285, 6.443777, 19.41866], [8.702148, 4.357553, 20.137961], [7.106518, 5.965608, 0.435185], [8.697428, 3.878489, 1.141135], [7.111692, 1.746546, 1.668205], [8.682932, 6.671162, 2.498717], [7.111706, 4.566917, 3.443539], [8.703415, 2.211141, 3.743825], [5.564985, 6.81088, 5.023771], [8.723084, 8.427347, 14.806037], [7.127225, 6.276995, 14.250342], [8.729107, 4.196393, 13.51692], [7.136107, 9.150747, 12.739529], [8.712687, 7.005919, 12.064745], [7.133423, 4.887737, 11.365618], [8.716507, 2.77296, 10.633474], [7.130317, 7.715673, 9.961219], [8.715815, 5.588364, 9.229502], [7.130686, 3.478075, 8.512441], [8.716441, 1.327704, 7.857525], [7.135169, 6.27972, 7.127713], [8.713453, 4.197075, 6.301843], [7.128835, 2.03347, 5.804372]]}, "relaxed_by_dft_angstrom": {"symbols": ["W", "W", "W", "Li", "W", "W", "W", "W", "W", "W", "W", "W", "W", "W", "W", "W", "W", "W", "W", "W", "W", "W", "W", "W", "W", "W", "W", "W", "W", "W", "W", "W", "W", "W", "W", "W", "W", "W", "W", "W", "W", "W", "W", "W", "W", "W", "W", "W", "W", "W", "W", "W", "W", "W", "W", "W", "W", "W", "W", "W", "W", "W", "W", "W", "W", "W", "W", "W", "W", "W", "W", "W", "W", "W", "W", "W", "W", "W", "W", "W", "W", "W", "W", "W"], "cell": [[9.5064, 0.0, 0.0], [0.0, 7.085652, 0.0], [0.0, 3.306638, 20.520443]], "positions": [[3.989416, 3.552576, 15.574188], [0.779102, 7.781276, 16.900884], [2.403358, 5.615591, 16.43893], [0.75562, 3.7294, 18.131049], [2.332701, 8.597413, 18.890507], [0.759037, 6.446512, 19.493338], [2.334427, 4.361115, 20.144302], [0.750295, 5.999505, 0.413956], [2.336605, 3.877631, 1.146436], [0.754984, 1.732317, 1.69641], [2.307536, 6.66832, 2.497759], [0.762837, 4.569534, 3.41907], [2.361867, 2.212582, 3.749594], [8.773977, 6.821037, 5.021688], [2.360136, 8.455265, 14.806773], [0.793322, 6.292683, 14.218828], [2.364896, 4.198049, 13.499243], [0.796995, 9.140601, 12.736645], [2.383924, 7.006495, 12.066598], [0.7997, 4.892158, 11.364951], [2.385226, 2.775998, 10.630707], [0.801821, 7.718313, 9.956699], [2.385353, 5.5944, 9.225291], [0.801822, 3.484927, 8.513052], [2.389564, 1.335458, 7.858392], [0.815707, 6.284517, 7.127834], [2.386125, 4.204561, 6.301247], [0.802764, 2.041619, 5.810343], [7.138019, 3.553438, 15.567271], [3.923027, 8.093363, 16.861853], [5.523074, 5.746051, 17.215787], [3.946257, 3.625087, 18.133885], [5.511999, 8.576721, 18.903516], [3.914749, 6.440056, 19.426143], [5.507502, 4.349766, 20.161364], [3.918778, 5.961677, 0.443327], [5.509837, 3.878601, 1.14097], [3.920083, 1.7409, 1.679121], [5.478081, 6.664947, 2.510136], [3.932472, 4.556618, 3.452793], [5.530058, 2.222554, 3.755778], [2.438558, 6.818489, 5.022656], [5.546301, 8.445126, 14.805348], [3.961077, 6.302513, 14.252976], [5.551338, 4.209381, 13.466918], [3.96425, 9.148029, 12.741304], [5.551364, 7.009589, 12.065876], [3.970237, 4.894485, 11.364565], [5.553884, 2.775824, 10.630558], [3.971876, 7.719685, 9.962171], [5.554086, 5.591112, 9.225064], [3.971253, 3.485438, 8.509231], [5.559583, 1.334732, 7.858029], [3.983845, 6.287484, 7.13074], [5.553918, 4.204976, 6.29651], [3.973294, 2.039896, 5.804817], [0.803055, 3.48205, 15.563229], [7.132347, 8.081075, 16.862807], [8.670353, 5.620686, 16.445379], [7.055947, 3.617702, 18.127649], [8.696972, 8.594394, 18.886142], [7.112794, 6.436375, 19.42313], [8.680163, 4.360048, 20.138714], [7.090102, 5.961227, 0.440764], [8.681644, 3.877297, 1.144537], [7.096078, 1.739514, 1.677527], [8.651005, 6.668164, 2.49738], [7.100052, 4.558087, 3.448614], [8.69711, 2.215181, 3.749006], [5.607108, 6.82348, 5.026787], [8.73353, 8.455529, 14.813458], [7.133302, 6.301895, 14.25322], [8.736533, 4.198388, 13.496924], [7.137786, 9.14629, 12.740981], [8.719625, 7.007235, 12.06705], [7.135194, 4.894153, 11.365192], [8.722297, 2.775958, 10.630308], [7.138102, 7.71899, 9.961819], [8.723147, 5.594782, 9.225187], [7.13878, 3.485625, 8.509795], [8.728835, 1.335565, 7.858395], [7.154553, 6.287477, 7.129786], [8.721789, 4.205814, 6.302183], [7.139411, 2.042067, 5.805311]]}}, {"cell": "Σ5(210) tilt boundary with one Li", "site": "in place of one W, 0.0 Å from site 1, 12 neighbours at 2.58–3.27 Å and the next at 3.93", "energy_from_the_grain_eV": -0.75, "k_mesh": [4, 5, 2], "energy_eV": -863155.3784233411, "stress_GPa": [[3.8362, 0.0543, -0.4965], [0.0543, 5.4543, -0.138], [-0.4965, -0.138, 0.1447]], "total_site_moment_bohr_magnetons": 0.0, "start_made_by": "relaxation in the learned potential PET-OMat", "start_angstrom": {"symbols": ["W", "W", "W", "W", "W", "W", "W", "W", "W", "W", "W", "W", "W", "W", "W", "W", "W", "W", "W", "W", "W", "W", "W", "W", "W", "W", "W", "W", "Li", "W", "W", "W", "W", "W", "W", "W", "W", "W", "W", "W", "W", "W", "W", "W", "W", "W", "W", "W", "W", "W", "W", "W", "W", "W", "W", "W", "W", "W", "W", "W", "W", "W", "W", "W", "W", "W", "W", "W", "W", "W", "W", "W", "W", "W", "W", "W", "W", "W", "W", "W", "W", "W", "W", "W"], "cell": [[9.5064, 0.0, 0.0], [0.0, 7.085652, 0.0], [0.0, 3.306638, 20.520443]], "positions": [[3.933719, 3.562693, 15.528505], [0.772376, 8.163249, 16.816965], [2.358792, 5.797931, 17.134749], [0.759435, 3.697529, 18.061651], [2.354618, 8.617892, 18.880785], [0.7691, 6.483095, 19.418277], [2.352607, 4.38188, 20.130497], [0.765588, 6.002699, 0.41784], [2.356251, 3.90149, 1.126082], [0.770398, 1.768415, 1.665137], [2.344733, 6.688238, 2.487609], [0.774468, 4.584084, 3.425079], [2.365047, 2.220804, 3.735458], [8.73309, 6.805804, 5.014495], [2.376404, 8.37047, 14.768307], [0.777312, 6.230413, 14.281286], [2.381548, 4.154861, 13.442002], [0.790422, 9.107072, 12.722176], [2.37657, 6.960084, 12.068214], [0.787188, 4.85154, 11.364419], [2.377865, 2.730401, 10.619729], [0.793812, 7.675498, 9.95663], [2.376956, 5.55603, 9.218677], [0.792012, 3.449551, 8.508051], [2.378526, 1.300096, 7.849166], [0.796751, 6.254965, 7.120156], [2.375751, 4.178733, 6.296833], [0.79152, 2.015333, 5.796704], [7.149385, 3.593155, 15.53208], [3.957718, 8.163249, 16.816965], [5.527351, 5.800726, 17.109126], [3.930031, 3.697529, 18.061651], [5.527815, 8.614731, 18.873535], [3.943401, 6.483095, 19.418277], [5.534238, 4.377997, 20.108295], [3.939626, 6.002699, 0.41784], [5.52521, 3.89858, 1.124487], [3.938837, 1.768415, 1.665137], [5.513467, 6.689088, 2.482845], [3.943115, 4.584084, 3.425079], [5.533079, 2.222234, 3.736947], [2.396185, 6.807142, 5.016551], [5.553814, 8.407043, 14.773385], [3.974189, 6.230413, 14.281286], [5.560555, 4.16674, 13.484474], [3.96663, 9.107072, 12.722176], [5.548349, 6.963217, 12.069561], [3.966724, 4.85154, 11.364419], [5.547527, 2.733358, 10.619892], [3.961917, 7.675498, 9.95663], [5.547714, 5.556606, 9.225537], [3.961128, 3.449551, 8.508051], [5.547314, 1.299674, 7.849304], [3.966344, 6.254965, 7.120156], [5.544807, 4.179611, 6.299064], [3.961287, 2.015333, 5.796704], [0.85865, 3.562693, 15.528505], [7.118247, 8.044153, 16.807843], [8.696632, 5.800726, 17.109126], [7.097933, 3.692116, 18.090792], [8.687821, 8.614731, 18.873535], [7.109451, 6.489596, 19.438531], [8.677375, 4.377997, 20.108295], [7.105807, 6.001783, 0.42086], [8.693691, 3.89858, 1.124487], [7.107818, 1.766948, 1.668654], [8.682399, 6.689088, 2.482845], [7.111992, 4.582, 3.426709], [8.703415, 2.222234, 3.736947], [5.56568, 6.805804, 5.014495], [8.705393, 8.407043, 14.773385], [7.128951, 6.216648, 14.248355], [8.708941, 4.16674, 13.484474], [7.131726, 9.127927, 12.746417], [8.71119, 6.963217, 12.069561], [7.130156, 4.846708, 11.362338], [8.714603, 2.733358, 10.619892], [7.131065, 7.681225, 9.965937], [8.712597, 5.556606, 9.225537], [7.12977, 3.44815, 8.505879], [8.716138, 1.299674, 7.849304], [7.134748, 6.256844, 7.122656], [8.713095, 4.179611, 6.299064], [7.129604, 2.01507, 5.795356]]}, "relaxed_by_dft_angstrom": {"symbols": ["W", "W", "W", "W", "W", "W", "W", "W", "W", "W", "W", "W", "W", "W", "W", "W", "W", "W", "W", "W", "W", "W", "W", "W", "W", "W", "W", "W", "Li", "W", "W", "W", "W", "W", "W", "W", "W", "W", "W", "W", "W", "W", "W", "W", "W", "W", "W", "W", "W", "W", "W", "W", "W", "W", "W", "W", "W", "W", "W", "W", "W", "W", "W", "W", "W", "W", "W", "W", "W", "W", "W", "W", "W", "W", "W", "W", "W", "W", "W", "W", "W", "W", "W", "W"], "cell": [[9.5064, 0.0, 0.0], [0.0, 7.085652, 0.0], [0.0, 3.306638, 20.520443]], "positions": [[3.982021, 3.557088, 15.506598], [0.740303, 8.135672, 16.821581], [2.315384, 5.80307, 17.11433], [0.677891, 3.683014, 18.067614], [2.295527, 8.61298, 18.877157], [0.708824, 6.476305, 19.426764], [2.280429, 4.373186, 20.13424], [0.686189, 5.986838, 0.417744], [2.288353, 3.893641, 1.128475], [0.700962, 1.751568, 1.669849], [2.212901, 6.679549, 2.493784], [0.730094, 4.563377, 3.427191], [2.344402, 2.223962, 3.736746], [8.891268, 6.801168, 4.995026], [2.400119, 8.391212, 14.768014], [0.804505, 6.235575, 14.288977], [2.416399, 4.169279, 13.436539], [0.828151, 9.11479, 12.725422], [2.412816, 6.976908, 12.066147], [0.825023, 4.864648, 11.363748], [2.41856, 2.741947, 10.615562], [0.836651, 7.687313, 9.956637], [2.417563, 5.569101, 9.215246], [0.835011, 3.463112, 8.506833], [2.429534, 1.309622, 7.851652], [0.866372, 6.267205, 7.124827], [2.409104, 4.187898, 6.29811], [0.833477, 2.020765, 5.803111], [7.183819, 3.594104, 15.527866], [3.950799, 8.159029, 16.824284], [5.476865, 5.79321, 17.13982], [3.84485, 3.690595, 18.040516], [5.477841, 8.608677, 18.882065], [3.879887, 6.477881, 19.421224], [5.46405, 4.373694, 20.10596], [3.858977, 5.990689, 0.415253], [5.454569, 3.888892, 1.131817], [3.864132, 1.753226, 1.668335], [5.384223, 6.682745, 2.483649], [3.897647, 4.57305, 3.436], [5.509932, 2.221689, 3.743357], [2.530235, 6.806742, 5.004123], [5.576415, 8.438349, 14.777942], [3.994981, 6.241159, 14.277945], [5.59318, 4.17713, 13.44916], [3.996031, 9.113077, 12.719695], [5.588148, 6.976991, 12.069049], [4.005603, 4.8643, 11.361114], [5.590888, 2.742645, 10.614342], [4.004868, 7.685905, 9.951878], [5.588771, 5.567887, 9.219893], [4.004248, 3.46321, 8.504302], [5.598741, 1.309017, 7.847115], [4.034422, 6.262565, 7.114283], [5.580986, 4.192071, 6.292963], [3.99973, 2.017383, 5.802149], [0.944051, 3.548509, 15.538301], [7.100572, 7.944784, 16.807252], [8.653066, 5.78844, 17.140864], [7.023721, 3.646277, 18.106615], [8.619849, 8.606229, 18.870394], [7.047771, 6.470281, 19.461281], [8.601231, 4.369471, 20.110224], [7.026907, 5.982732, 0.437912], [8.627369, 3.885959, 1.127617], [7.036308, 1.750155, 1.681066], [8.553218, 6.676199, 2.487555], [7.066387, 4.561264, 3.441676], [8.684881, 2.222135, 3.741916], [5.698248, 6.80832, 4.998774], [8.7183, 8.437706, 14.779294], [7.158487, 6.238394, 14.228303], [8.750713, 4.175235, 13.473411], [7.165194, 9.13988, 12.74235], [8.7456, 6.97601, 12.072974], [7.170827, 4.859603, 11.348954], [8.755218, 2.74428, 10.61901], [7.174383, 7.690353, 9.962136], [8.754894, 5.568832, 9.221488], [7.173795, 3.459208, 8.499443], [8.768719, 1.310546, 7.847261], [7.20389, 6.268631, 7.118192], [8.749074, 4.195173, 6.29], [7.170159, 2.020158, 5.796426]]}}], "run_times": ["r²SCAN equation of state in the DFT code (1 atoms): 12 s on 16 vCPUs (Intel Xeon).", "vibrations with the learned potential PET-OMat (128 atoms): 84 s on 16 vCPUs (AMD EPYC).", "search for sites, and vibrations, with the learned potential PET-OMat, 4 runs (84 to 128 atoms): 95 to 134 s each on 16 vCPUs (AMD EPYC, Intel Xeon).", "r²SCAN relaxation, 10 runs (84 to 128 atoms): 60 to 2,055 s each on 16 vCPUs (AMD EPYC, Intel Xeon).", "search for the boundary's structure with the learned potential PET-OMat, 3 runs (84 to 108 atoms): 39 to 58 s each on 16 vCPUs (AMD EPYC, Intel Xeon).", "r²SCAN relaxation, 2 runs (96 to 97 atoms): 114 to 169 s each on 60 vCPUs (AMD EPYC)."]}